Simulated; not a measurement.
{"material": "Sc in W at 550 K", "family": "solutes at the grain boundaries of liners, plugs and other chip metals", "design": {"metal": "W", "solute": "Sc", "kelvin": 550}, "subject": "A solute's segregation to high-angle grain boundaries of a metal", "method": "The DFT code: r²SCAN with PAW at 420 eV and Gaussian smearing of 0.2 eV, extrapolated to none, with spin where the host is Co, and a starting spin on solutes that may keep one. One solute lies in a crystal of 96 to 128 atoms, or at one of three high-angle boundaries in a periodic bicrystal of 80 to 112. The learned potential PET-OMat (or PET-MAD, for Ti, and for O and F in Co, Mo and W) picks up to four sites at each, and DFT relaxes them. The boundaries' widths, the harmonic vibrations and the thermal expansion come from such a potential. White and Coghlan's isotherm combines the sites. Each energy is corrected, from DFT's stress, for the strain that the cell would release if the grain could swell or the boundary widen. The boundary's stiffness is the potential's.", "check_against_measurements": {"summary": "No usable free energy of one solute was found measured in any of these metals, so the checks are on others. On fourteen pairs in Cu, Ni, Al, Pt and Nb, the change between two solutes was 0.28 eV off, against 0.46 for predicting no change, and on ten in Fe it was 0.55 against 0.35, mostly since P and S were 1.1 and 0.7 eV too strong, with nearly every large change in the right direction. The measured values were about 0.6 of ours, so the error grows with the strength. Four pairs in hcp metals were checked, which is too few for a verdict. Ca and Y in Mg (−0.37 and −0.25 eV) were near the −0.32 and −0.27 that we derived from single boundaries' profiles (Mouhib 2024, whose own value from the peak is about −0.16, and Robson 2016). Co and Cr in Zr were too strong by 1.2 and 0.5 eV, against tracer diffusion's −0.07 and 0 (Corvalán Moya 2007), and the cause is unchecked. In an as-grown Ru film, which needn't be at equilibrium, one impurity that segregates in our calculation wasn't enriched at the boundaries (Wang and co-workers). Nothing checks the deepest site or the added volume, and the clean boundaries' energies, which the reports print, failed a check against hot metals, by threefold in W and Mo.", "properties": {"free energy of segregation to the boundaries": {"bar": "unchecked", "least_change_taken_as_resolved": "0.7 eV"}}, "failed": {"a clean boundary's energy": "an error in a change of 0.60 in the logarithm, against a bar of 0.30 and 0.50 for predicting no change"}}, "limits": "Three ordered boundaries stand for a polycrystal's. The sites fill independently, so solutes neither attract nor repel one another, beyond their own images 5 to 10 Å away. Whether the solute would dissolve or precipitate isn't tested. A site is set aside if the boundary rebuilds around it and stays so without the solute. In the small cell one grain can slide about 1 Å towards a solute. Such sites are kept, and their number is rough. A solute with no preference comes out near −0.05 eV, since the sites that are counted can make several monolayers. The boundaries in Ti, hcp Co and Au include twins or other boundaries of low energy, since some that are more general rebuild in the potential. r²SCAN in the DFT code gives hcp Co a fault of −75 mJ/m², against a measured 27 (Korner 1983), and magnetises Pd, which is held nonmagnetic here. The causes are unchecked. A solute with spin starts from one state in each cell, and no lower one is sought. In test cells of non-magnetic metals, of which only Cu's had a grain boundary, other starts lowered none by more than 0.13 eV, except Co in Au (0.7 eV). At the twist boundaries of Ti and hcp Co, the k-mesh lacks some of the cell's symmetry along its long axis, which the DFT code may warn of. The effect wasn't measured.", "values": [{"property": "volume that one dissolved atom adds", "value": 2.428, "unit": "Å³"}, {"property": "free energy of segregation to the boundaries", "value": -0.725, "unit": "eV"}, {"property": "segregation energy at the deepest site that was calculated", "value": -0.772, "unit": "eV"}], "free_energy_of_segregation_eV_by_kelvin": {"400": -0.728, "500": -0.725, "600": -0.725, "700": -0.727, "800": -0.73, "900": -0.735}, "report": "W is bcc here, with a = 3.169 Å and a bulk modulus of 320 GPa.\nIn the grain, Sc (in place of one W, 14 neighbours at 2.79–3.16 Å and the next at 4.49) changes the volume by +2.43 Å³, or +15% of one W atom's. The learned potential PET-OMat relaxed that cell, and r²SCAN relaxed it further.\nThe energy to move one Sc from the grain to each site, without vibrations, so that a negative one attracts it. The learned potential PET-OMat picked and first relaxed these sites, and r²SCAN in the DFT code relaxed them further wherever its forces asked for that. A site's number names a place in that clean boundary, and is the same for every solute in this metal. Its count can take in other sites that are nearly alike.\n  Σ3(111) tilt, clean 2.58 J/m² at 0 K:\n    -0.77 eV, counted as 5.7 sites/nm² (in place of one W, 0.0 Å from site 3, 14 neighbours at 2.93–3.28 Å and the next at 4.48)\n    -0.50 eV, counted as 11.5 sites/nm² (in place of one W, 0.4 Å from site 2, 10 neighbours at 2.74–3.17 Å and the next at 3.40)\n  Σ5(310) tilt, clean 2.38 J/m² at 0 K:\n    -0.39 eV, counted as 6.3 sites/nm² (in place of one W, 0.1 Å from site 2, 14 neighbours at 2.73–3.38 Å and the next at 4.18)\n    -0.13 eV, counted as 12.6 sites/nm² (in place of one W, 0.2 Å from site 1, with like sites only 2.57 Å apart, 13 neighbours at 2.59–3.35 Å and the next at 3.85)\n    +0.17 eV, counted as 12.6 sites/nm² (in place of one W, 0.1 Å from site 3, 13 neighbours at 2.73–3.24 Å and the next at 3.94)\n  Σ5(210) tilt, clean 2.93 J/m² at 0 K:\n    -0.75 eV, counted as 4.5 sites/nm² (in place of one W, 0.2 Å from site 7, 14 neighbours at 2.78–3.38 Å and the next at 3.98)\n    -0.72 eV, counted as 4.5 sites/nm² (in place of one W, 0.2 Å from site 1, 12 neighbours at 2.58–3.35 Å and the next at 3.80)\n    -0.71 eV, counted as 4.5 sites/nm² (in place of one W, 0.2 Å from site 10, with like sites only 2.83 Å apart, 14 neighbours at 2.77–3.35 Å and the next at 4.32)\n    Sites set aside, since the metal stayed rebuilt in the potential once the solute was gone: 2.\nTo the three boundaries together, at 550 K and a quarter of a monolayer, the free energy of segregation is -0.72 eV. It would be -0.68 without the vibrations and thermal expansion, which are the learned potential's, on the structures that it relaxed.", "cells": [{"cell": "clean grain", "k_mesh": [6, 6, 6], "energy_eV": -1330853.9643856292, "stress_GPa": [[0.0317, 0.0, -0.0], [0.0, 0.0317, 0.0], [-0.0, 0.0, 0.0317]], "total_site_moment_bohr_magnetons": 0.0, "start_made_by": "the ideal lattice", "start_angstrom": {"symbols": ["W", "W", "W", "W", "W", "W", "W", "W", "W", "W", "W", "W", "W", "W", "W", "W", "W", "W", "W", "W", "W", "W", "W", "W", "W", "W", "W", "W", "W", "W", "W", "W", "W", "W", "W", "W", "W", "W", "W", "W", "W", "W", "W", "W", "W", "W", "W", "W", "W", "W", "W", "W", "W", "W", "W", "W", "W", "W", "W", "W", "W", "W", "W", "W", "W", "W", "W", "W", "W", "W", "W", "W", "W", "W", "W", "W", "W", "W", "W", "W", "W", "W", "W", "W", "W", "W", "W", "W", "W", "W", "W", "W", "W", "W", "W", "W", "W", "W", "W", "W", "W", "W", "W", "W", "W", "W", "W", "W", "W", "W", "W", "W", "W", "W", "W", "W", "W", "W", "W", "W", "W", "W", "W", "W", "W", "W", "W", "W"], "cell": [[12.6752, 0.0, 0.0], [0.0, 12.6752, 0.0], [0.0, 0.0, 12.6752]], "positions": [[0.0, 0.0, 0.0], [1.5844, 1.5844, 1.5844], [0.0, 0.0, 3.1688], [1.5844, 1.5844, 4.7532], [0.0, 0.0, 6.3376], [1.5844, 1.5844, 7.922], [0.0, 0.0, 9.5064], [1.5844, 1.5844, 11.0908], [0.0, 3.1688, 0.0], [1.5844, 4.7532, 1.5844], [0.0, 3.1688, 3.1688], [1.5844, 4.7532, 4.7532], [0.0, 3.1688, 6.3376], [1.5844, 4.7532, 7.922], [0.0, 3.1688, 9.5064], [1.5844, 4.7532, 11.0908], [0.0, 6.3376, 0.0], [1.5844, 7.922, 1.5844], [0.0, 6.3376, 3.1688], [1.5844, 7.922, 4.7532], [0.0, 6.3376, 6.3376], [1.5844, 7.922, 7.922], [0.0, 6.3376, 9.5064], [1.5844, 7.922, 11.0908], [0.0, 9.5064, 0.0], [1.5844, 11.0908, 1.5844], [0.0, 9.5064, 3.1688], [1.5844, 11.0908, 4.7532], [0.0, 9.5064, 6.3376], [1.5844, 11.0908, 7.922], [0.0, 9.5064, 9.5064], [1.5844, 11.0908, 11.0908], [3.1688, 0.0, 0.0], [4.7532, 1.5844, 1.5844], [3.1688, 0.0, 3.1688], [4.7532, 1.5844, 4.7532], [3.1688, 0.0, 6.3376], [4.7532, 1.5844, 7.922], [3.1688, 0.0, 9.5064], [4.7532, 1.5844, 11.0908], [3.1688, 3.1688, 0.0], [4.7532, 4.7532, 1.5844], [3.1688, 3.1688, 3.1688], [4.7532, 4.7532, 4.7532], [3.1688, 3.1688, 6.3376], [4.7532, 4.7532, 7.922], [3.1688, 3.1688, 9.5064], [4.7532, 4.7532, 11.0908], [3.1688, 6.3376, 0.0], [4.7532, 7.922, 1.5844], [3.1688, 6.3376, 3.1688], [4.7532, 7.922, 4.7532], [3.1688, 6.3376, 6.3376], [4.7532, 7.922, 7.922], [3.1688, 6.3376, 9.5064], [4.7532, 7.922, 11.0908], [3.1688, 9.5064, 0.0], [4.7532, 11.0908, 1.5844], [3.1688, 9.5064, 3.1688], [4.7532, 11.0908, 4.7532], [3.1688, 9.5064, 6.3376], [4.7532, 11.0908, 7.922], [3.1688, 9.5064, 9.5064], [4.7532, 11.0908, 11.0908], [6.3376, 0.0, 0.0], [7.922, 1.5844, 1.5844], [6.3376, 0.0, 3.1688], [7.922, 1.5844, 4.7532], [6.3376, 0.0, 6.3376], [7.922, 1.5844, 7.922], [6.3376, 0.0, 9.5064], [7.922, 1.5844, 11.0908], [6.3376, 3.1688, 0.0], [7.922, 4.7532, 1.5844], [6.3376, 3.1688, 3.1688], [7.922, 4.7532, 4.7532], [6.3376, 3.1688, 6.3376], [7.922, 4.7532, 7.922], [6.3376, 3.1688, 9.5064], [7.922, 4.7532, 11.0908], [6.3376, 6.3376, 0.0], [7.922, 7.922, 1.5844], [6.3376, 6.3376, 3.1688], [7.922, 7.922, 4.7532], [6.3376, 6.3376, 6.3376], [7.922, 7.922, 7.922], [6.3376, 6.3376, 9.5064], [7.922, 7.922, 11.0908], [6.3376, 9.5064, 0.0], [7.922, 11.0908, 1.5844], [6.3376, 9.5064, 3.1688], [7.922, 11.0908, 4.7532], [6.3376, 9.5064, 6.3376], [7.922, 11.0908, 7.922], [6.3376, 9.5064, 9.5064], [7.922, 11.0908, 11.0908], [9.5064, 0.0, 0.0], [11.0908, 1.5844, 1.5844], [9.5064, 0.0, 3.1688], [11.0908, 1.5844, 4.7532], [9.5064, 0.0, 6.3376], [11.0908, 1.5844, 7.922], [9.5064, 0.0, 9.5064], [11.0908, 1.5844, 11.0908], [9.5064, 3.1688, 0.0], [11.0908, 4.7532, 1.5844], [9.5064, 3.1688, 3.1688], [11.0908, 4.7532, 4.7532], [9.5064, 3.1688, 6.3376], [11.0908, 4.7532, 7.922], [9.5064, 3.1688, 9.5064], [11.0908, 4.7532, 11.0908], [9.5064, 6.3376, 0.0], [11.0908, 7.922, 1.5844], [9.5064, 6.3376, 3.1688], [11.0908, 7.922, 4.7532], [9.5064, 6.3376, 6.3376], [11.0908, 7.922, 7.922], [9.5064, 6.3376, 9.5064], [11.0908, 7.922, 11.0908], [9.5064, 9.5064, 0.0], [11.0908, 11.0908, 1.5844], [9.5064, 9.5064, 3.1688], [11.0908, 11.0908, 4.7532], [9.5064, 9.5064, 6.3376], [11.0908, 11.0908, 7.922], [9.5064, 9.5064, 9.5064], [11.0908, 11.0908, 11.0908]]}, "relaxed_by_dft_angstrom": {"symbols": ["W", "W", "W", "W", "W", "W", "W", "W", "W", "W", "W", "W", "W", "W", "W", "W", "W", "W", "W", "W", "W", "W", "W", "W", "W", "W", "W", "W", "W", "W", "W", "W", "W", "W", "W", "W", "W", "W", "W", "W", "W", "W", "W", "W", "W", "W", "W", "W", "W", "W", "W", "W", "W", "W", "W", "W", "W", "W", "W", "W", "W", "W", "W", "W", "W", "W", "W", "W", "W", "W", "W", "W", "W", "W", "W", "W", "W", "W", "W", "W", "W", "W", "W", "W", "W", "W", "W", "W", "W", "W", "W", "W", "W", "W", "W", "W", "W", "W", "W", "W", "W", "W", "W", "W", "W", "W", "W", "W", "W", "W", "W", "W", "W", "W", "W", "W", "W", "W", "W", "W", "W", "W", "W", "W", "W", "W", "W", "W"], "cell": [[12.6752, 0.0, 0.0], [0.0, 12.6752, 0.0], [0.0, 0.0, 12.6752]], "positions": [[-0.0, -0.0, -0.0], [1.5844, 1.5844, 1.5844], [-0.0, -0.0, 3.1688], [1.5844, 1.5844, 4.7532], [-0.0, -0.0, 6.3376], [1.5844, 1.5844, 7.922], [-0.0, -0.0, 9.5064], [1.5844, 1.5844, 11.0908], [-0.0, 3.1688, -0.0], [1.5844, 4.7532, 1.5844], [-0.0, 3.1688, 3.1688], [1.5844, 4.7532, 4.7532], [-0.0, 3.1688, 6.3376], [1.5844, 4.7532, 7.922], [-0.0, 3.1688, 9.5064], [1.5844, 4.7532, 11.0908], [-0.0, 6.3376, -0.0], [1.5844, 7.922, 1.5844], [-0.0, 6.3376, 3.1688], [1.5844, 7.922, 4.7532], [-0.0, 6.3376, 6.3376], [1.5844, 7.922, 7.922], [-0.0, 6.3376, 9.5064], [1.5844, 7.922, 11.0908], [-0.0, 9.5064, -0.0], [1.5844, 11.0908, 1.5844], [-0.0, 9.5064, 3.1688], [1.5844, 11.0908, 4.7532], [-0.0, 9.5064, 6.3376], [1.5844, 11.0908, 7.922], [-0.0, 9.5064, 9.5064], [1.5844, 11.0908, 11.0908], [3.1688, -0.0, -0.0], [4.7532, 1.5844, 1.5844], [3.1688, -0.0, 3.1688], [4.7532, 1.5844, 4.7532], [3.1688, -0.0, 6.3376], [4.7532, 1.5844, 7.922], [3.1688, -0.0, 9.5064], [4.7532, 1.5844, 11.0908], [3.1688, 3.1688, -0.0], [4.7532, 4.7532, 1.5844], [3.1688, 3.1688, 3.1688], [4.7532, 4.7532, 4.7532], [3.1688, 3.1688, 6.3376], [4.7532, 4.7532, 7.922], [3.1688, 3.1688, 9.5064], [4.7532, 4.7532, 11.0908], [3.1688, 6.3376, -0.0], [4.7532, 7.922, 1.5844], [3.1688, 6.3376, 3.1688], [4.7532, 7.922, 4.7532], [3.1688, 6.3376, 6.3376], [4.7532, 7.922, 7.922], [3.1688, 6.3376, 9.5064], [4.7532, 7.922, 11.0908], [3.1688, 9.5064, -0.0], [4.7532, 11.0908, 1.5844], [3.1688, 9.5064, 3.1688], [4.7532, 11.0908, 4.7532], [3.1688, 9.5064, 6.3376], [4.7532, 11.0908, 7.922], [3.1688, 9.5064, 9.5064], [4.7532, 11.0908, 11.0908], [6.3376, -0.0, -0.0], [7.922, 1.5844, 1.5844], [6.3376, -0.0, 3.1688], [7.922, 1.5844, 4.7532], [6.3376, -0.0, 6.3376], [7.922, 1.5844, 7.922], [6.3376, -0.0, 9.5064], [7.922, 1.5844, 11.0908], [6.3376, 3.1688, -0.0], [7.922, 4.7532, 1.5844], [6.3376, 3.1688, 3.1688], [7.922, 4.7532, 4.7532], [6.3376, 3.1688, 6.3376], [7.922, 4.7532, 7.922], [6.3376, 3.1688, 9.5064], [7.922, 4.7532, 11.0908], [6.3376, 6.3376, -0.0], [7.922, 7.922, 1.5844], [6.3376, 6.3376, 3.1688], [7.922, 7.922, 4.7532], [6.3376, 6.3376, 6.3376], [7.922, 7.922, 7.922], [6.3376, 6.3376, 9.5064], [7.922, 7.922, 11.0908], [6.3376, 9.5064, -0.0], [7.922, 11.0908, 1.5844], [6.3376, 9.5064, 3.1688], [7.922, 11.0908, 4.7532], [6.3376, 9.5064, 6.3376], [7.922, 11.0908, 7.922], [6.3376, 9.5064, 9.5064], [7.922, 11.0908, 11.0908], [9.5064, -0.0, -0.0], [11.0908, 1.5844, 1.5844], [9.5064, -0.0, 3.1688], [11.0908, 1.5844, 4.7532], [9.5064, -0.0, 6.3376], [11.0908, 1.5844, 7.922], [9.5064, -0.0, 9.5064], [11.0908, 1.5844, 11.0908], [9.5064, 3.1688, -0.0], [11.0908, 4.7532, 1.5844], [9.5064, 3.1688, 3.1688], [11.0908, 4.7532, 4.7532], [9.5064, 3.1688, 6.3376], [11.0908, 4.7532, 7.922], [9.5064, 3.1688, 9.5064], [11.0908, 4.7532, 11.0908], [9.5064, 6.3376, -0.0], [11.0908, 7.922, 1.5844], [9.5064, 6.3376, 3.1688], [11.0908, 7.922, 4.7532], [9.5064, 6.3376, 6.3376], [11.0908, 7.922, 7.922], [9.5064, 6.3376, 9.5064], [11.0908, 7.922, 11.0908], [9.5064, 9.5064, -0.0], [11.0908, 11.0908, 1.5844], [9.5064, 9.5064, 3.1688], [11.0908, 11.0908, 4.7532], [9.5064, 9.5064, 6.3376], [11.0908, 11.0908, 7.922], [9.5064, 9.5064, 9.5064], [11.0908, 11.0908, 11.0908]]}}, {"cell": "grain with one Sc", "site": "in place of one W, 14 neighbours at 2.79–3.16 Å and the next at 4.49", "energy_from_the_grain_eV": 0.0, "k_mesh": [6, 6, 6], "energy_eV": -1322596.984904168, "stress_GPa": [[-0.3496, -0.0, -0.0], [-0.0, -0.3496, -0.0], [-0.0, -0.0, -0.3496]], "total_site_moment_bohr_magnetons": 0.0, "start_made_by": "relaxation in the learned potential PET-OMat", "start_angstrom": {"symbols": ["Sc", "W", "W", "W", "W", "W", "W", "W", "W", "W", "W", "W", "W", "W", "W", "W", "W", "W", "W", "W", "W", "W", "W", "W", "W", "W", "W", "W", "W", "W", "W", "W", "W", "W", "W", "W", "W", "W", "W", "W", "W", "W", "W", "W", "W", "W", "W", "W", "W", "W", "W", "W", "W", "W", "W", "W", "W", "W", "W", "W", "W", "W", "W", "W", "W", "W", "W", "W", "W", "W", "W", "W", "W", "W", "W", "W", "W", "W", "W", "W", "W", "W", "W", "W", "W", "W", "W", "W", "W", "W", "W", "W", "W", "W", "W", "W", "W", "W", "W", "W", "W", "W", "W", "W", "W", "W", "W", "W", "W", "W", "W", "W", "W", "W", "W", "W", "W", "W", "W", "W", "W", "W", "W", "W", "W", "W", "W", "W"], "cell": [[12.6752, 0.0, 0.0], [0.0, 12.6752, 0.0], [0.0, 0.0, 12.6752]], "positions": [[0.000457, 0.001355, 0.004553], [1.606635, 1.607533, 1.610731], [0.000457, 0.001355, 3.168125], [1.585043, 1.585941, 4.764148], [0.000457, 0.001355, 6.342153], [1.585043, 1.585941, 7.920158], [0.000457, 0.001355, 9.51618], [1.606635, 1.607533, 11.073575], [0.000457, 3.164928, 0.004553], [1.585043, 4.760951, 1.589138], [0.000457, 3.174229, 3.177427], [1.584971, 4.754702, 4.757899], [0.000457, 3.170339, 6.342153], [1.584971, 4.754702, 7.926406], [0.000457, 3.174229, 9.506879], [1.585043, 4.760951, 11.095167], [0.000457, 6.338955, 0.004553], [1.585043, 7.91696, 1.589138], [0.000457, 6.338955, 3.173536], [1.584971, 7.923209, 4.757899], [0.000457, 6.338955, 6.342153], [1.584971, 7.923209, 7.926406], [0.000457, 6.338955, 9.51077], [1.585043, 7.91696, 11.095167], [0.000457, 9.512983, 0.004553], [1.606635, 11.070377, 1.610731], [0.000457, 9.503682, 3.177427], [1.585043, 11.09197, 4.764148], [0.000457, 9.507572, 6.342153], [1.585043, 11.09197, 7.920158], [0.000457, 9.503682, 9.506879], [1.606635, 11.070377, 11.073575], [3.16403, 0.001355, 0.004553], [4.760052, 1.585941, 1.589138], [3.173331, 0.001355, 3.177427], [4.753804, 1.585869, 4.757899], [3.16944, 0.001355, 6.342153], [4.753804, 1.585869, 7.926406], [3.173331, 0.001355, 9.506879], [4.760052, 1.585941, 11.095167], [3.173331, 3.174229, 0.004553], [4.753804, 4.754702, 1.589067], [3.166435, 3.167333, 3.17053], [4.75452, 4.755418, 4.758615], [3.169535, 3.170434, 6.342153], [4.75452, 4.755418, 7.92569], [3.166435, 3.167333, 9.513775], [4.753804, 4.754702, 11.095239], [3.16944, 6.338955, 0.004553], [4.753804, 7.923209, 1.589067], [3.169535, 6.338955, 3.173631], [4.75452, 7.922493, 4.758615], [3.169971, 6.338955, 6.342153], [4.75452, 7.922493, 7.92569], [3.169535, 6.338955, 9.510675], [4.753804, 7.923209, 11.095239], [3.173331, 9.503682, 0.004553], [4.760052, 11.09197, 1.589138], [3.166435, 9.510578, 3.17053], [4.753804, 11.092042, 4.757899], [3.169535, 9.507477, 6.342153], [4.753804, 11.092042, 7.926406], [3.166435, 9.510578, 9.513775], [4.760052, 11.09197, 11.095167], [6.338057, 0.001355, 0.004553], [7.916062, 1.585941, 1.589138], [6.338057, 0.001355, 3.173536], [7.922311, 1.585869, 4.757899], [6.338057, 0.001355, 6.342153], [7.922311, 1.585869, 7.926406], [6.338057, 0.001355, 9.51077], [7.916062, 1.585941, 11.095167], [6.338057, 3.170339, 0.004553], [7.922311, 4.754702, 1.589067], [6.338057, 3.170434, 3.173631], [7.921595, 4.755418, 4.758615], [6.338057, 3.17087, 6.342153], [7.921595, 4.755418, 7.92569], [6.338057, 3.170434, 9.510675], [7.922311, 4.754702, 11.095239], [6.338057, 6.338955, 0.004553], [7.922311, 7.923209, 1.589067], [6.338057, 6.338955, 3.174067], [7.921595, 7.922493, 4.758615], [6.338057, 6.338955, 6.342153], [7.921595, 7.922493, 7.92569], [6.338057, 6.338955, 9.510239], [7.922311, 7.923209, 11.095239], [6.338057, 9.507572, 0.004553], [7.916062, 11.09197, 1.589138], [6.338057, 9.507477, 3.173631], [7.922311, 11.092042, 4.757899], [6.338057, 9.507041, 6.342153], [7.922311, 11.092042, 7.926406], [6.338057, 9.507477, 9.510675], [7.916062, 11.09197, 11.095167], [9.512085, 0.001355, 0.004553], [11.069479, 1.607533, 1.610731], [9.502783, 0.001355, 3.177427], [11.091072, 1.585941, 4.764148], [9.506674, 0.001355, 6.342153], [11.091072, 1.585941, 7.920158], [9.502783, 0.001355, 9.506879], [11.069479, 1.607533, 11.073575], [9.502783, 3.174229, 0.004553], [11.091072, 4.760951, 1.589138], [9.50968, 3.167333, 3.17053], [11.091143, 4.754702, 4.757899], [9.506579, 3.170434, 6.342153], [11.091143, 4.754702, 7.926406], [9.50968, 3.167333, 9.513775], [11.091072, 4.760951, 11.095167], [9.506674, 6.338955, 0.004553], [11.091072, 7.91696, 1.589138], [9.506579, 6.338955, 3.173631], [11.091143, 7.923209, 4.757899], [9.506143, 6.338955, 6.342153], [11.091143, 7.923209, 7.926406], [9.506579, 6.338955, 9.510675], [11.091072, 7.91696, 11.095167], [9.502783, 9.503682, 0.004553], [11.069479, 11.070377, 1.610731], [9.50968, 9.510578, 3.17053], [11.091072, 11.09197, 4.764148], [9.506579, 9.507477, 6.342153], [11.091072, 11.09197, 7.920158], [9.50968, 9.510578, 9.513775], [11.069479, 11.070377, 11.073575]]}, "relaxed_by_dft_angstrom": {"symbols": ["Sc", "W", "W", "W", "W", "W", "W", "W", "W", "W", "W", "W", "W", "W", "W", "W", "W", "W", "W", "W", "W", "W", "W", "W", "W", "W", "W", "W", "W", "W", "W", "W", "W", "W", "W", "W", "W", "W", "W", "W", "W", "W", "W", "W", "W", "W", "W", "W", "W", "W", "W", "W", "W", "W", "W", "W", "W", "W", "W", "W", "W", "W", "W", "W", "W", "W", "W", "W", "W", "W", "W", "W", "W", "W", "W", "W", "W", "W", "W", "W", "W", "W", "W", "W", "W", "W", "W", "W", "W", "W", "W", "W", "W", "W", "W", "W", "W", "W", "W", "W", "W", "W", "W", "W", "W", "W", "W", "W", "W", "W", "W", "W", "W", "W", "W", "W", "W", "W", "W", "W", "W", "W", "W", "W", "W", "W", "W", "W"], "cell": [[12.6752, 0.0, 0.0], [0.0, 12.6752, 0.0], [0.0, 0.0, 12.6752]], "positions": [[0.000457, 0.001355, 0.004553], [1.609094, 1.609992, 1.61319], [0.000457, 0.001355, 3.168933], [1.584804, 1.585702, 4.764387], [0.000457, 0.001355, 6.342153], [1.584804, 1.585702, 7.919919], [0.000457, 0.001355, 9.515373], [1.609094, 1.609992, 11.071116], [0.000457, 3.165735, 0.004553], [1.584804, 4.761189, 1.5889], [0.000457, 3.175082, 3.178279], [1.584968, 4.754355, 4.757552], [0.000457, 3.17036, 6.342153], [1.584968, 4.754355, 7.926753], [0.000457, 3.175082, 9.506026], [1.584804, 4.761189, 11.095406], [0.000457, 6.338955, 0.004553], [1.584804, 7.916721, 1.5889], [0.000457, 6.338955, 3.173558], [1.584968, 7.923556, 4.757552], [0.000457, 6.338955, 6.342153], [1.584968, 7.923556, 7.926753], [0.000457, 6.338955, 9.510748], [1.584804, 7.916721, 11.095406], [0.000457, 9.512176, 0.004553], [1.609094, 11.067918, 1.61319], [0.000457, 9.502829, 3.178279], [1.584804, 11.092208, 4.764387], [0.000457, 9.50755, 6.342153], [1.584804, 11.092208, 7.919919], [0.000457, 9.502829, 9.506026], [1.609094, 11.067918, 11.071116], [3.164837, 0.001355, 0.004553], [4.760291, 1.585702, 1.5889], [3.174184, 0.001355, 3.178279], [4.753457, 1.585866, 4.757552], [3.169462, 0.001355, 6.342153], [4.753457, 1.585866, 7.926753], [3.174184, 0.001355, 9.506026], [4.760291, 1.585702, 11.095406], [3.174184, 3.175082, 0.004553], [4.753457, 4.754355, 1.589064], [3.166879, 3.167777, 3.170974], [4.754336, 4.755235, 4.758432], [3.169221, 3.170119, 6.342153], [4.754336, 4.755235, 7.925874], [3.166879, 3.167777, 9.513331], [4.753457, 4.754355, 11.095242], [3.169462, 6.338955, 0.004553], [4.753457, 7.923556, 1.589064], [3.169221, 6.338955, 3.173316], [4.754336, 7.922676, 4.758432], [3.171886, 6.338955, 6.342153], [4.754336, 7.922676, 7.925874], [3.169221, 6.338955, 9.510989], [4.753457, 7.923556, 11.095242], [3.174184, 9.502829, 0.004553], [4.760291, 11.092208, 1.5889], [3.166879, 9.510134, 3.170974], [4.753457, 11.092045, 4.757552], [3.169221, 9.507792, 6.342153], [4.753457, 11.092045, 7.926753], [3.166879, 9.510134, 9.513331], [4.760291, 11.092208, 11.095406], [6.338057, 0.001355, 0.004553], [7.915823, 1.585702, 1.5889], [6.338057, 0.001355, 3.173558], [7.922658, 1.585866, 4.757552], [6.338057, 0.001355, 6.342153], [7.922658, 1.585866, 7.926753], [6.338057, 0.001355, 9.510748], [7.915823, 1.585702, 11.095406], [6.338057, 3.17036, 0.004553], [7.922658, 4.754355, 1.589064], [6.338057, 3.170119, 3.173316], [7.921778, 4.755235, 4.758432], [6.338057, 3.172784, 6.342153], [7.921778, 4.755235, 7.925874], [6.338057, 3.170119, 9.510989], [7.922658, 4.754355, 11.095242], [6.338057, 6.338955, 0.004553], [7.922658, 7.923556, 1.589064], [6.338057, 6.338955, 3.175982], [7.921778, 7.922676, 4.758432], [6.338057, 6.338955, 6.342153], [7.921778, 7.922676, 7.925874], [6.338057, 6.338955, 9.508324], [7.922658, 7.923556, 11.095242], [6.338057, 9.50755, 0.004553], [7.915823, 11.092208, 1.5889], [6.338057, 9.507792, 3.173316], [7.922658, 11.092045, 4.757552], [6.338057, 9.505126, 6.342153], [7.922658, 11.092045, 7.926753], [6.338057, 9.507792, 9.510989], [7.915823, 11.092208, 11.095406], [9.511277, 0.001355, 0.004553], [11.06702, 1.609992, 1.61319], [9.501931, 0.001355, 3.178279], [11.09131, 1.585702, 4.764387], [9.506652, 0.001355, 6.342153], [11.09131, 1.585702, 7.919919], [9.501931, 0.001355, 9.506026], [11.06702, 1.609992, 11.071116], [9.501931, 3.175082, 0.004553], [11.09131, 4.761189, 1.5889], [9.509236, 3.167777, 3.170974], [11.091146, 4.754355, 4.757552], [9.506894, 3.170119, 6.342153], [11.091146, 4.754355, 7.926753], [9.509236, 3.167777, 9.513331], [11.09131, 4.761189, 11.095406], [9.506652, 6.338955, 0.004553], [11.09131, 7.916721, 1.5889], [9.506894, 6.338955, 3.173316], [11.091146, 7.923556, 4.757552], [9.504228, 6.338955, 6.342153], [11.091146, 7.923556, 7.926753], [9.506894, 6.338955, 9.510989], [11.09131, 7.916721, 11.095406], [9.501931, 9.502829, 0.004553], [11.06702, 11.067918, 1.61319], [9.509236, 9.510134, 3.170974], [11.09131, 11.092208, 4.764387], [9.506894, 9.507792, 6.342153], [11.09131, 11.092208, 7.919919], [9.509236, 9.510134, 9.513331], [11.06702, 11.067918, 11.071116]]}}, {"cell": "clean Σ3(111) tilt boundary", "k_mesh": [5, 5, 2], "energy_eV": -998118.0298213629, "stress_GPa": [[3.2011, 0.0045, -0.0], [0.0045, 3.2063, 0.0], [-0.0, 0.0, 0.6049]], "total_site_moment_bohr_magnetons": 0.0, "start_made_by": "relaxation in the learned potential PET-OMat", "start_angstrom": {"symbols": ["W", "W", "W", "W", "W", "W", "W", "W", "W", "W", "W", "W", "W", "W", "W", "W", "W", "W", "W", "W", "W", "W", "W", "W", "W", "W", "W", "W", "W", "W", "W", "W", "W", "W", "W", "W", "W", "W", "W", "W", "W", "W", "W", "W", "W", "W", "W", "W", "W", "W", "W", "W", "W", "W", "W", "W", "W", "W", "W", "W", "W", "W", "W", "W", "W", "W", "W", "W", "W", "W", "W", "W", "W", "W", "W", "W", "W", "W", "W", "W", "W", "W", "W", "W", "W", "W", "W", "W", "W", "W", "W", "W", "W", "W", "W", "W"], "cell": [[8.96272, -0.0, -0.0], [4.48136, 7.761943, -0.0], [-2.24068, 1.293657, 22.683283]], "positions": [[3.373783, 1.951391, 17.48035], [5.614534, 3.245007, 18.725477], [7.855053, 4.538757, 19.48855], [3.374066, 1.951228, 20.377689], [5.614447, 3.245057, 21.345914], [7.854928, 4.538829, 22.229298], [1.132801, 0.657908, 0.478503], [3.373283, 1.95168, 1.361887], [5.613664, 3.245509, 2.330112], [1.132676, 0.65798, 3.219251], [3.373195, 1.95173, 3.982324], [5.613946, 3.245346, 5.227451], [5.614208, 3.245195, 16.236951], [3.373164, 4.539063, 15.473301], [3.37325, 1.951699, 14.583852], [5.613972, 3.245331, 13.614098], [3.37338, 4.538938, 12.741907], [3.373524, 1.95154, 11.819066], [5.614205, 3.245197, 10.888735], [1.132989, 0.657799, 9.965894], [3.373757, 1.951406, 9.093703], [5.614479, 3.245039, 8.123949], [1.133206, 0.657674, 7.2345], [3.373521, 1.951542, 6.47085], [5.614463, 5.832362, 17.48035], [7.855214, 7.125979, 18.725477], [10.095733, 8.419729, 19.48855], [5.614745, 5.832199, 20.377689], [7.855127, 7.126029, 21.345914], [10.095608, 8.419801, 22.229298], [3.373481, 4.538879, 0.478503], [5.613963, 5.832651, 1.361887], [7.854344, 7.126481, 2.330112], [3.373356, 4.538952, 3.219251], [5.613875, 5.832702, 3.982324], [7.854626, 7.126318, 5.227451], [7.854888, 7.126167, 16.236951], [5.613844, 8.420034, 15.473301], [5.61393, 5.83267, 14.583852], [7.854652, 7.126303, 13.614098], [5.61406, 8.419909, 12.741907], [5.614204, 5.832512, 11.819066], [7.854885, 7.126169, 10.888735], [3.373669, 4.538771, 9.965894], [5.614437, 5.832377, 9.093703], [7.855159, 7.12601, 8.123949], [3.373886, 4.538646, 7.2345], [5.614201, 5.832514, 6.47085], [-1.107577, 1.951391, 17.48035], [1.133174, 3.245007, 18.725477], [3.373693, 4.538757, 19.48855], [-1.107294, 1.951228, 20.377689], [1.133087, 3.245057, 21.345914], [3.373568, 4.538829, 22.229298], [5.614161, 0.657908, 0.478503], [7.854642, 1.95168, 1.361887], [10.095024, 3.245509, 2.330112], [5.614036, 0.65798, 3.219251], [7.854555, 1.95173, 3.982324], [10.095306, 3.245346, 5.227451], [1.132848, 3.245195, 16.236951], [7.854524, 4.539063, 15.473301], [7.85461, 1.951699, 14.583852], [1.132612, 3.245331, 13.614098], [7.85474, 4.538938, 12.741907], [7.854884, 1.95154, 11.819066], [1.132845, 3.245197, 10.888735], [5.614349, 0.657799, 9.965894], [7.855117, 1.951406, 9.093703], [1.133119, 3.245039, 8.123949], [5.614566, 0.657674, 7.2345], [7.854881, 1.951542, 6.47085], [1.133103, 5.832362, 17.48035], [3.373854, 7.125979, 18.725477], [5.614373, 8.419729, 19.48855], [1.133386, 5.832199, 20.377689], [3.373767, 7.126029, 21.345914], [5.614248, 8.419801, 22.229298], [7.854841, 4.538879, 0.478503], [10.095322, 5.832651, 1.361887], [12.335704, 7.126481, 2.330112], [7.854716, 4.538952, 3.219251], [10.095235, 5.832702, 3.982324], [12.335986, 7.126318, 5.227451], [3.373528, 7.126167, 16.236951], [10.095204, 8.420034, 15.473301], [10.09529, 5.83267, 14.583852], [3.373292, 7.126303, 13.614098], [10.09542, 8.419909, 12.741907], [10.095564, 5.832512, 11.819066], [3.373525, 7.126169, 10.888735], [7.855029, 4.538771, 9.965894], [10.095797, 5.832377, 9.093703], [3.373799, 7.12601, 8.123949], [7.855245, 4.538646, 7.2345], [10.095561, 5.832514, 6.47085]]}, "relaxed_by_dft_angstrom": {"symbols": ["W", "W", "W", "W", "W", "W", "W", "W", "W", "W", "W", "W", "W", "W", "W", "W", "W", "W", "W", "W", "W", "W", "W", "W", "W", "W", "W", "W", "W", "W", "W", "W", "W", "W", "W", "W", "W", "W", "W", "W", "W", "W", "W", "W", "W", "W", "W", "W", "W", "W", "W", "W", "W", "W", "W", "W", "W", "W", "W", "W", "W", "W", "W", "W", "W", "W", "W", "W", "W", "W", "W", "W", "W", "W", "W", "W", "W", "W", "W", "W", "W", "W", "W", "W", "W", "W", "W", "W", "W", "W", "W", "W", "W", "W", "W", "W"], "cell": [[8.96272, 0.0, 0.0], [4.48136, 7.761943, 0.0], [-2.24068, 1.293657, 22.683283]], "positions": [[3.37345, 1.951583, 17.48807], [5.614173, 3.245215, 18.728719], [7.8549, 4.538845, 19.471028], [3.373553, 1.951524, 20.388191], [5.614162, 3.245222, 21.335154], [7.854886, 4.538853, 22.244527], [1.132843, 0.657884, 0.463274], [3.373567, 1.951516, 1.372647], [5.614177, 3.245213, 2.31961], [1.132829, 0.657892, 3.236773], [3.373556, 1.951522, 3.979082], [5.61428, 3.245154, 5.219731], [5.614155, 3.245226, 16.237531], [3.373458, 4.538893, 15.479676], [3.373469, 1.951572, 14.577424], [5.614112, 3.245251, 13.626086], [3.373487, 4.538876, 12.730171], [3.373558, 1.951521, 11.828872], [5.614171, 3.245217, 10.878929], [1.132883, 0.657861, 9.97763], [3.373617, 1.951486, 9.081715], [5.614261, 3.245165, 8.130377], [1.132911, 0.657844, 7.228125], [3.373575, 1.951511, 6.47027], [5.61413, 5.832555, 17.48807], [7.854853, 7.126187, 18.728719], [10.09558, 8.419817, 19.471028], [5.614233, 5.832495, 20.388191], [7.854842, 7.126193, 21.335154], [10.095566, 8.419825, 22.244527], [3.373523, 4.538855, 0.463274], [5.614247, 5.832487, 1.372647], [7.854857, 7.126185, 2.31961], [3.373509, 4.538863, 3.236773], [5.614236, 5.832494, 3.979082], [7.85496, 7.126125, 5.219731], [7.854835, 7.126198, 16.237531], [5.614138, 8.419864, 15.479676], [5.614149, 5.832544, 14.577424], [7.854792, 7.126222, 13.626086], [5.614167, 8.419848, 12.730171], [5.614238, 5.832492, 11.828872], [7.854851, 7.126188, 10.878929], [3.373563, 4.538832, 9.97763], [5.614297, 5.832458, 9.081715], [7.854941, 7.126136, 8.130377], [3.373591, 4.538816, 7.228125], [5.614255, 5.832483, 6.47027], [-1.10791, 1.951583, 17.48807], [1.132813, 3.245215, 18.728719], [3.37354, 4.538845, 19.471028], [-1.107807, 1.951524, 20.388191], [1.132802, 3.245222, 21.335154], [3.373526, 4.538853, 22.244527], [5.614203, 0.657884, 0.463274], [7.854927, 1.951516, 1.372647], [10.095537, 3.245213, 2.31961], [5.614189, 0.657892, 3.236773], [7.854916, 1.951522, 3.979082], [10.09564, 3.245154, 5.219731], [1.132795, 3.245226, 16.237531], [7.854818, 4.538893, 15.479676], [7.854829, 1.951572, 14.577424], [1.132752, 3.245251, 13.626086], [7.854847, 4.538876, 12.730171], [7.854918, 1.951521, 11.828872], [1.132811, 3.245217, 10.878929], [5.614243, 0.657861, 9.97763], [7.854977, 1.951486, 9.081715], [1.132901, 3.245165, 8.130377], [5.614271, 0.657844, 7.228125], [7.854935, 1.951511, 6.47027], [1.13277, 5.832555, 17.48807], [3.373493, 7.126187, 18.728719], [5.61422, 8.419817, 19.471028], [1.132873, 5.832495, 20.388191], [3.373482, 7.126193, 21.335154], [5.614206, 8.419825, 22.244527], [7.854883, 4.538855, 0.463274], [10.095607, 5.832487, 1.372647], [12.336217, 7.126185, 2.31961], [7.854869, 4.538863, 3.236773], [10.095596, 5.832494, 3.979082], [12.33632, 7.126125, 5.219731], [3.373475, 7.126198, 16.237531], [10.095498, 8.419864, 15.479676], [10.095509, 5.832544, 14.577424], [3.373432, 7.126222, 13.626086], [10.095527, 8.419848, 12.730171], [10.095598, 5.832492, 11.828872], [3.373491, 7.126188, 10.878929], [7.854923, 4.538832, 9.97763], [10.095657, 5.832458, 9.081715], [3.373581, 7.126136, 8.130377], [7.854951, 4.538816, 7.228125], [10.095615, 5.832483, 6.47027]]}}, {"cell": "Σ3(111) tilt boundary with one Sc", "site": "in place of one W, 0.0 Å from site 3, 14 neighbours at 2.93–3.28 Å and the next at 4.48", "energy_from_the_grain_eV": -0.772, "k_mesh": [5, 5, 2], "energy_eV": -989861.8123629035, "stress_GPa": [[2.4052, 0.0023, 0.0015], [0.0023, 2.4078, -0.0009], [0.0015, -0.0009, -0.4579]], "total_site_moment_bohr_magnetons": 0.0, "start_made_by": "relaxation in the learned potential PET-OMat", "start_angstrom": {"symbols": ["W", "W", "W", "W", "W", "W", "W", "W", "W", "W", "W", "W", "W", "W", "W", "W", "W", "W", "W", "W", "W", "W", "W", "W", "W", "W", "W", "W", "W", "W", "W", "W", "W", "W", "W", "W", "W", "W", "W", "W", "W", "W", "W", "W", "W", "W", "W", "W", "W", "W", "W", "W", "W", "W", "W", "W", "W", "W", "W", "Sc", "W", "W", "W", "W", "W", "W", "W", "W", "W", "W", "W", "W", "W", "W", "W", "W", "W", "W", "W", "W", "W", "W", "W", "W", "W", "W", "W", "W", "W", "W", "W", "W", "W", "W", "W", "W"], "cell": [[8.96272, 0.0, 0.0], [4.48136, 7.761943, 0.0], [-2.24068, 1.293657, 22.683283]], "positions": [[3.3748, 1.955245, 17.49113], [5.615392, 3.249, 18.730223], [7.855762, 4.542789, 19.466573], [3.374736, 1.955283, 20.385451], [5.614714, 3.248981, 21.331579], [7.855843, 4.542741, 22.24256], [1.133836, 0.660262, 0.454183], [3.378989, 1.952827, 1.364503], [5.615193, 3.260554, 2.301957], [1.133648, 0.664372, 3.231311], [3.418528, 1.929998, 3.971556], [5.616348, 3.270399, 5.224003], [5.6145, 3.249619, 16.242769], [3.37413, 4.543136, 15.488556], [3.374467, 1.955437, 14.587778], [5.61505, 3.249316, 13.636353], [3.373417, 4.542008, 12.741171], [3.375366, 1.954919, 11.842203], [5.615339, 3.25108, 10.894376], [1.133991, 0.660232, 9.995665], [3.379134, 1.952742, 9.099588], [5.615066, 3.260358, 8.157963], [1.133132, 0.663887, 7.243833], [3.41652, 1.931159, 6.486772], [5.615407, 5.836259, 17.491387], [7.856032, 7.129901, 18.730223], [10.09662, 8.423658, 19.468308], [5.616532, 5.835609, 20.386793], [7.855709, 7.130498, 21.331579], [10.098311, 8.422682, 22.237879], [3.375807, 4.543469, 0.454183], [5.615076, 5.83645, 1.371798], [7.845926, 7.124298, 2.301957], [3.372154, 4.541576, 3.231311], [5.615652, 5.836118, 3.983511], [7.837978, 7.118374, 5.224003], [7.855049, 7.130364, 16.242769], [5.614645, 8.423823, 15.488556], [5.615108, 5.836432, 14.587127], [7.855588, 7.13004, 13.636353], [5.615266, 8.425005, 12.741171], [5.61545, 5.836233, 11.842734], [7.854204, 7.128907, 10.894376], [3.37591, 4.543349, 9.995665], [5.615221, 5.836366, 9.09235], [7.846033, 7.124505, 8.157963], [3.372314, 4.542265, 7.243833], [5.614615, 5.836716, 6.476288], [-1.106477, 1.955166, 17.491374], [1.133943, 3.249005, 18.730009], [3.374405, 4.542942, 19.46825], [-1.106638, 1.956671, 20.386857], [1.133995, 3.248975, 21.331504], [3.374557, 4.544635, 22.237858], [5.615286, 0.6617, 0.455591], [7.851169, 1.952919, 1.364519], [10.09669, 3.248989, 2.289593], [5.615137, 0.661787, 3.235846], [7.8124, 1.929692, 3.97215], [10.095742, 3.249537, 5.225328], [1.133266, 3.249396, 16.242152], [7.855195, 4.543116, 15.48856], [7.855648, 1.955402, 14.587916], [1.133695, 3.249149, 13.636694], [7.857211, 4.541953, 12.741246], [7.855501, 1.954879, 11.842408], [1.133965, 3.248992, 10.889147], [5.61537, 0.661652, 9.993473], [7.851083, 1.952786, 9.099799], [1.133747, 3.249119, 8.170263], [5.614345, 0.662242, 7.236352], [7.812789, 1.93101, 6.487303], [1.134229, 5.836184, 17.491374], [3.374618, 7.129979, 18.730732], [5.614951, 8.423681, 19.46825], [1.132847, 5.835571, 20.386857], [3.374311, 7.130156, 21.33135], [5.61356, 8.422704, 22.237858], [7.854488, 4.543525, 0.454088], [10.09636, 5.841703, 1.364519], [12.347299, 7.124229, 2.301977], [7.858239, 4.541358, 3.231442], [10.09709, 5.886891, 3.97215], [12.356795, 7.118745, 5.224068], [3.373972, 7.130352, 16.242969], [10.095986, 8.424024, 15.488492], [10.096448, 5.836582, 14.587916], [3.374553, 7.130016, 13.636465], [10.096679, 8.423625, 12.742237], [10.096828, 5.83697, 11.842408], [3.376558, 7.128859, 10.894385], [7.854675, 4.543417, 9.995739], [10.096431, 5.841843, 9.099799], [3.384008, 7.124557, 8.158058], [7.856687, 4.542255, 7.244436], [10.096143, 5.885895, 6.487303]]}, "relaxed_by_dft_angstrom": {"symbols": ["W", "W", "W", "W", "W", "W", "W", "W", "W", "W", "W", "W", "W", "W", "W", "W", "W", "W", "W", "W", "W", "W", "W", "W", "W", "W", "W", "W", "W", "W", "W", "W", "W", "W", "W", "W", "W", "W", "W", "W", "W", "W", "W", "W", "W", "W", "W", "W", "W", "W", "W", "W", "W", "W", "W", "W", "W", "W", "W", "Sc", "W", "W", "W", "W", "W", "W", "W", "W", "W", "W", "W", "W", "W", "W", "W", "W", "W", "W", "W", "W", "W", "W", "W", "W", "W", "W", "W", "W", "W", "W", "W", "W", "W", "W", "W", "W"], "cell": [[8.96272, 0.0, 0.0], [4.48136, 7.761943, 0.0], [-2.24068, 1.293657, 22.683283]], "positions": [[3.374653, 1.95533, 17.492716], [5.61505, 3.248394, 18.728687], [7.855926, 4.542695, 19.463326], [3.374584, 1.95537, 20.38033], [5.613231, 3.247833, 21.328306], [7.85606, 4.542617, 22.239261], [1.134, 0.661808, 0.449307], [3.380712, 1.951832, 1.356436], [5.615231, 3.265198, 2.295891], [1.133973, 0.665264, 3.222338], [3.42866, 1.924149, 3.965855], [5.61543, 3.276964, 5.223508], [5.615829, 3.25051, 16.244394], [3.374782, 4.543485, 15.495549], [3.374775, 1.95526, 14.59157], [5.614769, 3.249458, 13.639595], [3.372027, 4.541334, 12.746429], [3.375496, 1.954844, 11.846724], [5.614969, 3.251858, 10.901817], [1.133602, 0.661692, 9.999969], [3.381237, 1.951529, 9.10616], [5.614958, 3.264033, 8.16446], [1.133651, 0.665256, 7.248848], [3.427363, 1.924898, 6.490777], [5.614683, 5.836677, 17.489148], [7.856386, 7.1305, 18.728687], [10.097118, 8.42337, 19.462831], [5.617668, 5.834954, 20.379815], [7.855962, 7.132356, 21.328306], [10.098937, 8.42232, 22.230208], [3.37455, 4.542553, 0.449307], [5.615296, 5.836323, 1.367925], [7.841923, 7.121942, 2.295891], [3.371544, 4.540849, 3.222338], [5.615323, 5.836307, 3.977705], [7.831833, 7.115887, 5.223508], [7.854942, 7.128768, 16.244394], [5.61467, 8.423084, 15.495549], [5.614807, 5.836605, 14.584873], [7.855323, 7.130211, 13.639595], [5.615155, 8.426546, 12.746429], [5.614984, 5.836503, 11.845016], [7.853345, 7.128839, 10.901817], [3.374451, 4.542956, 9.999969], [5.61501, 5.836488, 9.09541], [7.842796, 7.122761, 8.16446], [3.371389, 4.541131, 7.248848], [5.615074, 5.836451, 6.479752], [-1.107308, 1.954945, 17.491648], [1.134223, 3.248843, 18.727239], [3.374749, 4.543147, 19.462348], [-1.106508, 1.957987, 20.379647], [1.136027, 3.247801, 21.327881], [3.37468, 4.545203, 22.230197], [5.615358, 0.661659, 0.450784], [7.850056, 1.951786, 1.356421], [10.096729, 3.248967, 2.299098], [5.615312, 0.661685, 3.211359], [7.802062, 1.924199, 3.96579], [10.09627, 3.249232, 5.228479], [1.132744, 3.249697, 16.243023], [7.855215, 4.543105, 15.494193], [7.855142, 1.955045, 14.58955], [1.133778, 3.2491, 13.638997], [7.857944, 4.541529, 12.745927], [7.854486, 1.954854, 11.846682], [1.13352, 3.249249, 10.894033], [5.615025, 0.661851, 10.000187], [7.848852, 1.951433, 9.106017], [1.13377, 3.249104, 8.163382], [5.615022, 0.661853, 7.259958], [7.802756, 1.92483, 6.490839], [1.134006, 5.837015, 17.491648], [3.374249, 7.130192, 18.732023], [5.614945, 8.423282, 19.462348], [1.131772, 5.834801, 20.379647], [3.374609, 7.129984, 21.330205], [5.613131, 8.422313, 22.230197], [7.856125, 4.54258, 0.449545], [10.096784, 5.843232, 1.356421], [12.351455, 7.121829, 2.295926], [7.858986, 4.540928, 3.221906], [10.096678, 5.898591, 3.96579], [12.361185, 7.116211, 5.223583], [3.37502, 7.129747, 16.246747], [10.096712, 8.423605, 15.49444], [10.096504, 5.837198, 14.58955], [3.374535, 7.130027, 13.64031], [10.096164, 8.423921, 12.746469], [10.096341, 5.837862, 11.846682], [3.37656, 7.128858, 10.902103], [7.855551, 4.542911, 9.999924], [10.096488, 5.844452, 9.106017], [3.38722, 7.122703, 8.164468], [7.858748, 4.541065, 7.248733], [10.096478, 5.897674, 6.490839]]}}, {"cell": "Σ3(111) tilt boundary with one Sc", "site": "in place of one W, 0.4 Å from site 2, 10 neighbours at 2.74–3.17 Å and the next at 3.40", "energy_from_the_grain_eV": -0.504, "k_mesh": [5, 5, 2], "energy_eV": -989861.556432668, "stress_GPa": [[2.3566, 0.0014, 0.0005], [0.0014, 2.3582, -0.0003], [0.0005, -0.0003, 0.3407]], "total_site_moment_bohr_magnetons": 0.0, "start_made_by": "relaxation in the learned potential PET-OMat", "start_angstrom": {"symbols": ["W", "W", "W", "W", "W", "W", "W", "W", "W", "Sc", "W", "W", "W", "W", "W", "W", "W", "W", "W", "W", "W", "W", "W", "W", "W", "W", "W", "W", "W", "W", "W", "W", "W", "W", "W", "W", "W", "W", "W", "W", "W", "W", "W", "W", "W", "W", "W", "W", "W", "W", "W", "W", "W", "W", "W", "W", "W", "W", "W", "W", "W", "W", "W", "W", "W", "W", "W", "W", "W", "W", "W", "W", "W", "W", "W", "W", "W", "W", "W", "W", "W", "W", "W", "W", "W", "W", "W", "W", "W", "W", "W", "W", "W", "W", "W", "W"], "cell": [[8.96272, 0.0, 0.0], [4.48136, 7.761943, 0.0], [-2.24068, 1.293657, 22.683283]], "positions": [[3.375118, 1.954975, 17.490429], [5.621296, 3.245545, 18.731588], [7.857694, 4.540848, 19.475732], [3.37663, 1.957214, 20.389777], [5.61548, 3.248903, 21.336523], [7.85793, 4.545037, 22.248139], [1.136087, 0.660453, 0.459709], [3.352413, 1.940401, 1.389314], [5.617365, 3.247814, 2.269993], [1.135946, 0.660534, 3.551722], [3.46458, 2.004538, 3.998529], [5.616716, 3.248189, 5.177563], [5.612711, 3.250501, 16.240119], [3.372532, 4.543868, 15.482136], [3.372716, 1.956272, 14.580238], [5.613343, 3.250137, 13.627667], [3.373127, 4.543525, 12.732209], [3.373023, 1.956455, 11.831163], [5.613393, 3.250107, 10.878265], [1.132056, 0.66278, 9.985212], [3.371893, 1.956041, 9.083054], [5.613355, 3.25013, 8.113166], [1.131536, 0.663078, 7.238008], [3.348131, 1.943001, 6.474843], [5.615872, 5.836077, 17.490429], [7.85779, 7.128933, 18.731302], [10.099089, 8.423057, 19.475732], [5.61469, 5.833647, 20.389777], [7.857971, 7.128828, 21.334967], [10.095579, 8.420759, 22.248139], [3.378801, 4.540249, 0.450763], [5.617142, 5.863027, 1.389314], [7.881165, 7.115438, 2.323043], [3.371598, 4.544408, 3.220549], [5.617681, 5.733819, 3.998529], [7.895604, 7.107101, 5.213444], [7.853742, 7.13127, 16.240361], [5.612792, 8.425082, 15.483019], [5.613548, 5.837508, 14.580238], [7.854185, 7.131014, 13.628858], [5.613302, 8.424789, 12.7335], [5.613544, 5.83715, 11.831163], [7.854787, 7.130667, 10.88193], [3.375335, 4.542251, 9.978964], [5.613337, 5.838336, 9.083054], [7.856961, 7.129411, 8.138503], [3.376423, 4.541622, 7.228971], [5.612749, 5.865435, 6.474843], [-1.106356, 1.955127, 17.493761], [1.131714, 3.245497, 18.73184], [3.376318, 4.541683, 19.465793], [-1.104798, 1.954229, 20.409978], [1.1372, 3.248904, 21.336698], [3.376809, 4.541399, 22.24903], [5.617371, 0.662937, 0.450647], [7.882072, 1.940285, 1.389656], [10.098746, 3.274126, 2.323853], [5.617551, 0.655063, 3.219887], [7.771362, 2.004203, 3.998781], [10.096862, 3.294284, 5.213819], [1.132295, 3.250454, 16.240554], [7.853686, 4.543552, 15.482538], [7.854024, 1.956478, 14.580353], [1.132006, 3.250375, 13.629055], [7.853921, 4.543521, 12.73243], [7.854055, 1.956461, 11.831399], [1.132101, 3.250835, 10.881925], [5.613376, 0.6659, 9.979045], [7.85474, 1.956064, 9.083333], [1.131813, 3.253791, 8.138569], [5.612718, 0.668191, 7.22906], [7.877918, 1.942683, 6.475483], [1.134181, 5.836182, 17.49037], [3.376546, 7.13366, 18.73184], [5.616185, 8.423123, 19.475742], [1.138654, 5.833598, 20.389731], [3.376339, 7.127206, 21.336698], [5.620521, 8.420621, 22.24796], [7.855937, 4.540248, 0.450647], [10.098754, 5.835112, 1.375143], [12.316628, 7.115612, 2.323853], [7.862847, 4.544028, 3.219887], [10.098196, 5.835435, 3.994967], [12.298229, 7.107164, 5.213819], [3.372544, 7.130679, 16.240554], [10.094743, 8.425176, 15.482538], [10.094512, 5.837561, 14.58068], [3.372469, 7.130969, 13.629055], [10.094887, 8.42499, 12.73243], [10.094976, 5.837292, 11.831612], [3.372117, 7.130656, 10.881925], [7.851373, 4.542226, 9.979045], [10.094725, 5.837438, 9.085844], [3.369414, 7.129428, 8.138569], [7.84906, 4.541649, 7.22906], [10.094169, 5.837759, 6.479283]]}, "relaxed_by_dft_angstrom": {"symbols": ["W", "W", "W", "W", "W", "W", "W", "W", "W", "Sc", "W", "W", "W", "W", "W", "W", "W", "W", "W", "W", "W", "W", "W", "W", "W", "W", "W", "W", "W", "W", "W", "W", "W", "W", "W", "W", "W", "W", "W", "W", "W", "W", "W", "W", "W", "W", "W", "W", "W", "W", "W", "W", "W", "W", "W", "W", "W", "W", "W", "W", "W", "W", "W", "W", "W", "W", "W", "W", "W", "W", "W", "W", "W", "W", "W", "W", "W", "W", "W", "W", "W", "W", "W", "W", "W", "W", "W", "W", "W", "W", "W", "W", "W", "W", "W", "W"], "cell": [[8.96272, 0.0, 0.0], [4.48136, 7.761943, 0.0], [-2.24068, 1.293657, 22.683283]], "positions": [[3.374609, 1.952917, 17.489837], [5.626681, 3.242435, 18.725858], [7.857868, 4.54283, 19.481519], [3.376561, 1.959245, 20.380956], [5.615477, 3.248904, 21.335871], [7.857785, 4.544416, 22.242722], [1.135764, 0.660639, 0.467469], [3.348139, 1.938066, 1.384723], [5.617016, 3.248016, 2.247903], [1.13534, 0.660884, 3.635886], [3.487242, 2.018152, 3.997132], [5.615343, 3.248981, 5.128495], [5.609633, 3.252278, 16.238734], [3.373514, 4.543302, 15.480052], [3.372827, 1.955633, 14.579923], [5.613269, 3.250179, 13.624827], [3.37276, 4.543737, 12.733475], [3.373201, 1.956161, 11.831946], [5.61344, 3.25008, 10.881768], [1.132114, 0.662746, 9.990071], [3.374245, 1.957087, 9.086057], [5.613355, 3.250129, 8.09238], [1.132226, 0.662681, 7.262897], [3.334739, 1.934173, 6.473494], [5.617401, 5.837546, 17.489837], [7.857554, 7.129069, 18.72945], [10.09746, 8.421917, 19.481519], [5.612897, 5.832692, 20.380956], [7.857688, 7.128992, 21.337252], [10.096045, 8.421195, 22.242722], [3.377936, 4.540749, 0.448662], [5.617027, 5.867895, 1.384723], [7.88149, 7.11525, 2.327866], [3.364969, 4.548235, 3.201903], [5.617222, 5.707385, 3.997132], [7.902138, 7.103328, 5.224813], [7.854695, 7.13072, 16.240006], [5.612111, 8.425476, 15.486389], [5.614157, 5.837731, 14.579923], [7.854412, 7.130883, 13.631382], [5.612797, 8.42508, 12.735489], [5.613887, 5.837143, 11.831946], [7.855652, 7.130167, 10.886066], [3.379406, 4.5399, 9.977287], [5.613608, 5.835777, 9.086057], [7.859266, 7.128081, 8.147848], [3.377923, 4.540756, 7.225081], [5.613699, 5.881446, 6.473494], [-1.106903, 1.955443, 17.508235], [1.125879, 3.242074, 18.726708], [3.376153, 4.541779, 19.455873], [-1.104778, 1.954216, 20.404671], [1.137267, 3.248841, 21.336336], [3.3765, 4.541578, 22.238338], [5.617233, 0.662348, 0.448554], [7.886106, 1.937956, 1.384609], [10.098358, 3.275271, 2.328182], [5.61677, 0.647555, 3.201552], [7.746203, 2.018729, 3.996795], [10.096266, 3.302509, 5.224569], [1.136404, 3.252909, 16.23982], [7.853857, 4.541661, 15.484183], [7.854144, 1.956409, 14.584561], [1.132363, 3.250404, 13.628808], [7.854146, 4.542925, 12.734404], [7.853665, 1.956686, 11.832499], [1.132126, 3.25193, 10.886228], [5.613528, 0.670291, 9.977242], [7.853113, 1.957005, 9.086383], [1.132314, 3.256023, 8.147795], [5.613851, 0.668335, 7.225967], [7.89262, 1.934195, 6.473203], [1.131627, 5.837656, 17.488336], [3.376593, 7.140425, 18.726708], [5.617992, 8.422081, 19.48189], [1.14019, 5.832712, 20.380986], [3.376427, 7.127179, 21.336336], [5.619622, 8.42114, 22.243058], [7.856378, 4.540662, 0.448554], [10.098564, 5.835222, 1.370096], [12.315443, 7.115374, 2.328182], [7.868958, 4.548459, 3.201552], [10.098379, 5.835328, 4.004226], [12.290808, 7.103568, 5.224569], [3.372472, 7.125893, 16.23982], [10.096467, 8.425975, 15.484183], [10.094079, 5.837811, 14.580055], [3.372621, 7.130644, 13.628808], [10.095516, 8.425093, 12.734404], [10.094482, 5.837578, 11.83047], [3.371181, 7.130087, 10.886228], [7.847647, 4.539899, 9.977242], [10.094995, 5.837282, 9.087657], [3.36773, 7.127878, 8.147795], [7.849503, 4.540597, 7.225967], [10.094822, 5.837382, 6.48879]]}}, {"cell": "clean Σ5(310) tilt boundary", "k_mesh": [4, 3, 2], "energy_eV": -1122879.6833611936, "stress_GPa": [[5.3505, -0.0, -0.0], [-0.0, 3.3657, -0.0], [-0.0, -0.0, 0.2856]], "total_site_moment_bohr_magnetons": 0.0, "start_made_by": "relaxation in the learned potential PET-OMat", "start_angstrom": {"symbols": ["W", "W", "W", "W", "W", "W", "W", "W", "W", "W", "W", "W", "W", "W", "W", "W", "W", "W", "W", "W", "W", "W", "W", "W", "W", "W", "W", "W", "W", "W", "W", "W", "W", "W", "W", "W", "W", "W", "W", "W", "W", "W", "W", "W", "W", "W", "W", "W", "W", "W", "W", "W", "W", "W", "W", "W", "W", "W", "W", "W", "W", "W", "W", "W", "W", "W", "W", "W", "W", "W", "W", "W", "W", "W", "W", "W", "W", "W", "W", "W", "W", "W", "W", "W", "W", "W", "W", "W", "W", "W", "W", "W", "W", "W", "W", "W", "W", "W", "W", "W", "W", "W", "W", "W", "W", "W", "W", "W"], "cell": [[9.5064, 0.0, 0.0], [0.0, 10.020625, -0.0], [0.0, 0.0, 18.675206]], "positions": [[2.373036, 4.049415, 14.532093], [3.667235, 2.016267, 15.774028], [3.725442, 5.015273, 16.673245], [2.123932, 3.023642, 17.701114], [0.545757, 0.999343, 0.038928], [3.714557, 4.023416, 1.012449], [2.123932, 1.999118, 2.02547], [2.141042, 5.017799, 3.053339], [3.667235, 3.006492, 3.952556], [1.078836, 2.016267, 13.290159], [2.605029, 0.00496, 12.390942], [2.622139, 3.023642, 11.363073], [1.031514, 0.999343, 10.350052], [8.953514, 9.033728, 9.376531], [2.622139, 1.999118, 8.363511], [1.020629, 0.007487, 7.335642], [1.078836, 3.006492, 6.436425], [2.373036, 0.973344, 5.19449], [3.957436, 9.059728, 14.532093], [5.251635, 7.02658, 15.774028], [5.309842, 0.00496, 16.673245], [3.708332, 8.033954, 17.701114], [2.130157, 6.009656, 0.038928], [5.298957, 9.033728, 1.012449], [3.708332, 7.00943, 2.02547], [3.725442, 0.007487, 3.053339], [5.251635, 8.016805, 3.952556], [2.663236, 7.02658, 13.290159], [4.189429, 5.015273, 12.390942], [4.206539, 8.033954, 11.363073], [2.615914, 6.009656, 10.350052], [1.031514, 4.023416, 9.376531], [4.206539, 7.00943, 8.363511], [2.605029, 5.017799, 7.335642], [2.663236, 8.016805, 6.436425], [3.957436, 5.983657, 5.19449], [5.541836, 4.049415, 14.532093], [6.836035, 2.016267, 15.774028], [6.894242, 5.015273, 16.673245], [5.292732, 3.023642, 17.701114], [3.714557, 0.999343, 0.038928], [6.883357, 4.023416, 1.012449], [5.292732, 1.999118, 2.02547], [5.309842, 5.017799, 3.053339], [6.836035, 3.006492, 3.952556], [4.247636, 2.016267, 13.290159], [5.773829, 0.00496, 12.390942], [5.790939, 3.023642, 11.363073], [4.200314, 0.999343, 10.350052], [2.615914, 9.033728, 9.376531], [5.790939, 1.999118, 8.363511], [4.189429, 0.007487, 7.335642], [4.247636, 3.006492, 6.436425], [5.541836, 0.973344, 5.19449], [7.126236, 9.059728, 14.532093], [8.420435, 7.02658, 15.774028], [8.478642, 0.00496, 16.673245], [6.877132, 8.033954, 17.701114], [5.298957, 6.009656, 0.038928], [8.467757, 9.033728, 1.012449], [6.877132, 7.00943, 2.02547], [6.894242, 0.007487, 3.053339], [8.420435, 8.016805, 3.952556], [5.832036, 7.02658, 13.290159], [7.358229, 5.015273, 12.390942], [7.375339, 8.033954, 11.363073], [5.784714, 6.009656, 10.350052], [4.200314, 4.023416, 9.376531], [7.375339, 7.00943, 8.363511], [5.773829, 5.017799, 7.335642], [5.832036, 8.016805, 6.436425], [7.126236, 5.983657, 5.19449], [8.710636, 4.049415, 14.532093], [0.498435, 2.016267, 15.774028], [0.556642, 5.015273, 16.673245], [8.461532, 3.023642, 17.701114], [6.883357, 0.999343, 0.038928], [0.545757, 4.023416, 1.012449], [8.461532, 1.999118, 2.02547], [8.478642, 5.017799, 3.053339], [0.498435, 3.006492, 3.952556], [7.416436, 2.016267, 13.290159], [8.942629, 0.00496, 12.390942], [8.959739, 3.023642, 11.363073], [7.369114, 0.999343, 10.350052], [5.784714, 9.033728, 9.376531], [8.959739, 1.999118, 8.363511], [7.358229, 0.007487, 7.335642], [7.416436, 3.006492, 6.436425], [8.710636, 0.973344, 5.19449], [0.788636, 9.059728, 14.532093], [2.082835, 7.02658, 15.774028], [2.141042, 0.00496, 16.673245], [0.539532, 8.033954, 17.701114], [8.467757, 6.009656, 0.038928], [2.130157, 9.033728, 1.012449], [0.539532, 7.00943, 2.02547], [0.556642, 0.007487, 3.053339], [2.082835, 8.016805, 3.952556], [9.000836, 7.02658, 13.290159], [1.020629, 5.015273, 12.390942], [1.037739, 8.033954, 11.363073], [8.953514, 6.009656, 10.350052], [7.369114, 4.023416, 9.376531], [1.037739, 7.00943, 8.363511], [8.942629, 5.017799, 7.335642], [9.000836, 8.016805, 6.436425], [0.788636, 5.983657, 5.19449]]}, "relaxed_by_dft_angstrom": {"symbols": ["W", "W", "W", "W", "W", "W", "W", "W", "W", "W", "W", "W", "W", "W", "W", "W", "W", "W", "W", "W", "W", "W", "W", "W", "W", "W", "W", "W", "W", "W", "W", "W", "W", "W", "W", "W", "W", "W", "W", "W", "W", "W", "W", "W", "W", "W", "W", "W", "W", "W", "W", "W", "W", "W", "W", "W", "W", "W", "W", "W", "W", "W", "W", "W", "W", "W", "W", "W", "W", "W", "W", "W", "W", "W", "W", "W", "W", "W", "W", "W", "W", "W", "W", "W", "W", "W", "W", "W", "W", "W", "W", "W", "W", "W", "W", "W", "W", "W", "W", "W", "W", "W", "W", "W", "W", "W", "W", "W"], "cell": [[9.5064, 0.0, 0.0], [0.0, 10.020625, 0.0], [0.0, 0.0, 18.675206]], "positions": [[2.373036, 4.037517, 14.532093], [3.594431, 2.003115, 15.765223], [3.662428, 5.007804, 16.67887], [2.076861, 3.022158, 17.704202], [0.490946, 1.002311, 0.036377], [3.659746, 4.020448, 1.015001], [2.076861, 2.000601, 2.022382], [2.078028, 5.025268, 3.047714], [3.594431, 3.019645, 3.961361], [1.15164, 2.003115, 13.298964], [2.668043, -0.002508, 12.385317], [2.66921, 3.022158, 11.359985], [1.086325, 1.002311, 10.352604], [9.008325, 9.030761, 9.37398], [2.66921, 2.000601, 8.366599], [1.083643, 0.014955, 7.341267], [1.15164, 3.019645, 6.42762], [2.373036, 0.985242, 5.19449], [3.957436, 9.047829, 14.532093], [5.178831, 7.013427, 15.765223], [5.246828, -0.002508, 16.67887], [3.661261, 8.032471, 17.704202], [2.075346, 6.012623, 0.036377], [5.244146, 9.030761, 1.015001], [3.661261, 7.010914, 2.022382], [3.662428, 0.014955, 3.047714], [5.178831, 8.029957, 3.961361], [2.73604, 7.013427, 13.298964], [4.252443, 5.007804, 12.385317], [4.25361, 8.032471, 11.359985], [2.670725, 6.012623, 10.352604], [1.086325, 4.020448, 9.37398], [4.25361, 7.010914, 8.366599], [2.668043, 5.025268, 7.341267], [2.73604, 8.029957, 6.42762], [3.957436, 5.995555, 5.19449], [5.541836, 4.037517, 14.532093], [6.763231, 2.003115, 15.765223], [6.831228, 5.007804, 16.67887], [5.245661, 3.022158, 17.704202], [3.659746, 1.002311, 0.036377], [6.828546, 4.020448, 1.015001], [5.245661, 2.000601, 2.022382], [5.246828, 5.025268, 3.047714], [6.763231, 3.019645, 3.961361], [4.32044, 2.003115, 13.298964], [5.836843, -0.002508, 12.385317], [5.83801, 3.022158, 11.359985], [4.255125, 1.002311, 10.352604], [2.670725, 9.030761, 9.37398], [5.83801, 2.000601, 8.366599], [4.252443, 0.014955, 7.341267], [4.32044, 3.019645, 6.42762], [5.541836, 0.985242, 5.19449], [7.126236, 9.047829, 14.532093], [8.347631, 7.013427, 15.765223], [8.415628, -0.002508, 16.67887], [6.830061, 8.032471, 17.704202], [5.244146, 6.012623, 0.036377], [8.412946, 9.030761, 1.015001], [6.830061, 7.010914, 2.022382], [6.831228, 0.014955, 3.047714], [8.347631, 8.029957, 3.961361], [5.90484, 7.013427, 13.298964], [7.421243, 5.007804, 12.385317], [7.42241, 8.032471, 11.359985], [5.839525, 6.012623, 10.352604], [4.255125, 4.020448, 9.37398], [7.42241, 7.010914, 8.366599], [5.836843, 5.025268, 7.341267], [5.90484, 8.029957, 6.42762], [7.126236, 5.995555, 5.19449], [8.710636, 4.037517, 14.532093], [0.425631, 2.003115, 15.765223], [0.493628, 5.007804, 16.67887], [8.414461, 3.022158, 17.704202], [6.828546, 1.002311, 0.036377], [0.490946, 4.020448, 1.015001], [8.414461, 2.000601, 2.022382], [8.415628, 5.025268, 3.047714], [0.425631, 3.019645, 3.961361], [7.48924, 2.003115, 13.298964], [9.005643, -0.002508, 12.385317], [9.00681, 3.022158, 11.359985], [7.423925, 1.002311, 10.352604], [5.839525, 9.030761, 9.37398], [9.00681, 2.000601, 8.366599], [7.421243, 0.014955, 7.341267], [7.48924, 3.019645, 6.42762], [8.710636, 0.985242, 5.19449], [0.788636, 9.047829, 14.532093], [2.010031, 7.013427, 15.765223], [2.078028, -0.002508, 16.67887], [0.492461, 8.032471, 17.704202], [8.412946, 6.012623, 0.036377], [2.075346, 9.030761, 1.015001], [0.492461, 7.010914, 2.022382], [0.493628, 0.014955, 3.047714], [2.010031, 8.029957, 3.961361], [9.07364, 7.013427, 13.298964], [1.083643, 5.007804, 12.385317], [1.08481, 8.032471, 11.359985], [9.008325, 6.012623, 10.352604], [7.423925, 4.020448, 9.37398], [1.08481, 7.010914, 8.366599], [9.005643, 5.025268, 7.341267], [9.07364, 8.029957, 6.42762], [0.788636, 5.995555, 5.19449]]}}, {"cell": "Σ5(310) tilt boundary with one Sc", "site": "in place of one W, 0.1 Å from site 2, 14 neighbours at 2.73–3.38 Å and the next at 4.18", "energy_from_the_grain_eV": -0.393, "k_mesh": [4, 3, 2], "energy_eV": -1114623.0927692046, "stress_GPa": [[4.7733, 0.0, 0.0016], [0.0, 2.8606, 0.0], [0.0016, 0.0, -0.472]], "total_site_moment_bohr_magnetons": 0.0, "start_made_by": "relaxation in the learned potential PET-OMat", "start_angstrom": {"symbols": ["W", "W", "W", "W", "W", "W", "W", "W", "W", "W", "W", "W", "W", "W", "W", "W", "W", "W", "W", "W", "W", "W", "W", "W", "W", "W", "W", "W", "W", "W", "W", "W", "W", "W", "W", "W", "W", "W", "W", "W", "W", "W", "W", "W", "W", "W", "W", "W", "W", "W", "W", "W", "W", "W", "W", "W", "W", "W", "W", "W", "W", "W", "W", "W", "W", "W", "W", "W", "W", "W", "W", "Sc", "W", "W", "W", "W", "W", "W", "W", "W", "W", "W", "W", "W", "W", "W", "W", "W", "W", "W", "W", "W", "W", "W", "W", "W", "W", "W", "W", "W", "W", "W", "W", "W", "W", "W", "W", "W"], "cell": [[9.5064, 0.0, 0.0], [0.0, 10.020625, 0.0], [0.0, 0.0, 18.675206]], "positions": [[2.374177, 4.041177, 14.537868], [3.597864, 2.00565, 15.770044], [3.666816, 5.010175, 16.680945], [2.082395, 3.023308, 17.701427], [0.498529, 1.006694, 0.040178], [3.662878, 4.022418, 1.017126], [2.083611, 2.010014, 2.025751], [2.081996, 5.031333, 3.051602], [3.597783, 3.020352, 3.966377], [1.15049, 2.00565, 13.305693], [2.665144, -0.000177, 12.39355], [2.665959, 3.023308, 11.374309], [1.082992, 1.005471, 10.360934], [9.003932, 9.032397, 9.385344], [2.664743, 2.010014, 8.37478], [1.079276, 0.018291, 7.348188], [1.150571, 3.020352, 6.434155], [2.374177, 0.99252, 5.200265], [3.95774, 9.052161, 14.537563], [5.180868, 7.017729, 15.768744], [5.250941, 0.000164, 16.681688], [3.6661, 8.036689, 17.706324], [2.081584, 6.016123, 0.037879], [5.250821, 9.032397, 1.015188], [3.670623, 7.015773, 2.02192], [3.669078, 0.018291, 3.052342], [5.179671, 8.036803, 3.971529], [2.734164, 7.017047, 13.306049], [4.248759, 5.010206, 12.39518], [4.250411, 8.037421, 11.370105], [2.666769, 6.016123, 10.362653], [1.085475, 4.022418, 9.383405], [4.240327, 7.019643, 8.385167], [2.666358, 5.031333, 7.348928], [2.723207, 8.03551, 6.436978], [3.961063, 6.021513, 5.200226], [5.54195, 4.038198, 14.537161], [6.767073, 2.004541, 15.769477], [6.83587, 5.010896, 16.675762], [5.249545, 3.023805, 17.705427], [3.665361, 1.005471, 0.039597], [6.830289, 4.017586, 1.001439], [5.251906, 1.993855, 2.021113], [5.225147, 5.012041, 3.009997], [6.770807, 3.015082, 3.952528], [4.317674, 2.005056, 13.305064], [5.833416, 0.000717, 12.39469], [5.835517, 3.023916, 11.370962], [4.249824, 1.006694, 10.360354], [2.664942, 9.034817, 9.382474], [5.833411, 1.992834, 8.380533], [4.246566, 0.021999, 7.347111], [4.325841, 3.031881, 6.433251], [5.541122, 0.991895, 5.196896], [7.127377, 9.052969, 14.537868], [8.351095, 7.018099, 15.766775], [8.421338, 0.000717, 16.681047], [6.834982, 8.035131, 17.707426], [5.250438, 6.017701, 0.028409], [8.419766, 9.032972, 1.011716], [6.841172, 7.010619, 2.028881], [6.83708, 0.014566, 3.051868], [8.40046, 8.06321, 3.942436], [5.903659, 7.018099, 13.308962], [7.418884, 5.010896, 12.399974], [7.419772, 8.035131, 11.368311], [5.837302, 6.019839, 10.378402], [4.254452, 4.024873, 9.383952], [7.413582, 7.010619, 8.371649], [5.8138, 5.01596, 7.423233], [5.854294, 8.06321, 6.458095], [7.127377, 5.893056, 5.200265], [8.712804, 4.038198, 14.538575], [0.43068, 2.005056, 15.770673], [0.499595, 5.010206, 16.680556], [8.419238, 3.023916, 17.704774], [6.83451, 1.001568, 0.036855], [0.493901, 4.024873, 1.016579], [8.421343, 1.992834, 2.019998], [8.440954, 5.01596, 2.977297], [0.422513, 3.031881, 3.967281], [7.487681, 2.004541, 13.30626], [9.003813, 0.000164, 12.394048], [9.00521, 3.023805, 11.37031], [7.420243, 1.001568, 10.363677], [5.834987, 9.032972, 9.388815], [9.002848, 1.993855, 8.379417], [7.417674, 0.014566, 7.348663], [7.483947, 3.015082, 6.448003], [8.713632, 0.991895, 5.203635], [0.790614, 9.052161, 14.538173], [2.01419, 7.017047, 15.769688], [2.08321, -0.000177, 16.682187], [0.497944, 8.037421, 17.705631], [8.417451, 6.019839, 0.022129], [2.083411, 9.034817, 1.018057], [0.508027, 7.019643, 2.015364], [0.501788, 0.021999, 3.05342], [2.025147, 8.03551, 3.963553], [9.073886, 7.017729, 13.306994], [1.081538, 5.010175, 12.394792], [1.082254, 8.036689, 11.369412], [9.004315, 6.017701, 10.372122], [7.424464, 4.017586, 9.399092], [1.077731, 7.015773, 8.378611], [9.029607, 5.012041, 7.390534], [9.075083, 8.036803, 6.429002], [0.787291, 6.021513, 5.200305]]}, "relaxed_by_dft_angstrom": {"symbols": ["W", "W", "W", "W", "W", "W", "W", "W", "W", "W", "W", "W", "W", "W", "W", "W", "W", "W", "W", "W", "W", "W", "W", "W", "W", "W", "W", "W", "W", "W", "W", "W", "W", "W", "W", "W", "W", "W", "W", "W", "W", "W", "W", "W", "W", "W", "W", "W", "W", "W", "W", "W", "W", "W", "W", "W", "W", "W", "W", "W", "W", "W", "W", "W", "W", "W", "W", "W", "W", "W", "W", "Sc", "W", "W", "W", "W", "W", "W", "W", "W", "W", "W", "W", "W", "W", "W", "W", "W", "W", "W", "W", "W", "W", "W", "W", "W", "W", "W", "W", "W", "W", "W", "W", "W", "W", "W", "W", "W"], "cell": [[9.5064, 0.0, 0.0], [0.0, 10.020625, 0.0], [0.0, 0.0, 18.675206]], "positions": [[2.374177, 4.041546, 14.537868], [3.587771, 2.004378, 15.768803], [3.660772, 5.008949, 16.683172], [2.073395, 3.024246, 17.701982], [0.488091, 1.007735, 0.041996], [3.653656, 4.022667, 1.020493], [2.070728, 2.008311, 2.028315], [2.072425, 5.03369, 3.054523], [3.585658, 3.020628, 3.968304], [1.160583, 2.004378, 13.306933], [2.673085, -0.001466, 12.394425], [2.674959, 3.024246, 11.373755], [1.092494, 1.004916, 10.359798], [9.013258, 9.032055, 9.387738], [2.677626, 2.008311, 8.372215], [1.086209, 0.017451, 7.348462], [1.162696, 3.020628, 6.432227], [2.374177, 0.988952, 5.200265], [3.956707, 9.050389, 14.537729], [5.172773, 7.016447, 15.766753], [5.243102, -0.000502, 16.681412], [3.657212, 8.036501, 17.705387], [2.071301, 6.015664, 0.036099], [5.241495, 9.032055, 1.012793], [3.658216, 7.014989, 2.019261], [3.662145, 0.017451, 3.052069], [5.171185, 8.03563, 3.970274], [2.741738, 7.014767, 13.307362], [4.254377, 5.008791, 12.393373], [4.258926, 8.038136, 11.371423], [2.677053, 6.015664, 10.364431], [1.094697, 4.022667, 9.380037], [4.251418, 7.017603, 8.384025], [2.675929, 5.03369, 7.346008], [2.737713, 8.037066, 6.435194], [3.950742, 6.017128, 5.199484], [5.54181, 4.037874, 14.535896], [6.75646, 2.004554, 15.768652], [6.8296, 5.010547, 16.675531], [5.240573, 3.023256, 17.704768], [3.65586, 1.004916, 0.040733], [6.82051, 4.015613, 1.001331], [5.241131, 1.991262, 2.021655], [5.221532, 5.016385, 3.014771], [6.754704, 3.012865, 3.952334], [4.327524, 2.005265, 13.30534], [5.840699, 0.000874, 12.396221], [5.845655, 3.024536, 11.372259], [4.260263, 1.007735, 10.358535], [2.674555, 9.033431, 9.382092], [5.843454, 1.993829, 8.378895], [4.254525, 0.022556, 7.348708], [4.341462, 3.03992, 6.426989], [5.537527, 0.988494, 5.195152], [7.127377, 9.047068, 14.537868], [8.34311, 7.018202, 15.766391], [8.414055, 0.000874, 16.679516], [6.825999, 8.036605, 17.703571], [5.24119, 6.017675, 0.028548], [8.411789, 9.03383, 1.008719], [6.829426, 7.011215, 2.02495], [6.830371, 0.015616, 3.054899], [8.395337, 8.071531, 3.937069], [5.911644, 7.018202, 13.309346], [7.425153, 5.010547, 12.400206], [7.428755, 8.036605, 11.372166], [5.848062, 6.021593, 10.379957], [4.264599, 4.025352, 9.381595], [7.425328, 7.011215, 8.375581], [5.825969, 5.015532, 7.428896], [5.859417, 8.071531, 6.463462], [7.127377, 5.903884, 5.200265], [8.712944, 4.037874, 14.539841], [0.42083, 2.005265, 15.770396], [0.493977, 5.008791, 16.682364], [8.409098, 3.024536, 17.703478], [6.824428, 1.000921, 0.037479], [0.483755, 4.025352, 1.018936], [8.4113, 1.993829, 2.021636], [8.428785, 5.015532, 2.971635], [0.406892, 3.03992, 3.973541], [7.498294, 2.004554, 13.307085], [9.011652, -0.000502, 12.394325], [9.014181, 3.023256, 11.370968], [7.430326, 1.000921, 10.363052], [5.842965, 9.03383, 9.391812], [9.013623, 1.991262, 8.378876], [7.424382, 0.015616, 7.345632], [7.50005, 3.012865, 6.448197], [8.717227, 0.988494, 5.205379], [0.791647, 9.050389, 14.538007], [2.006616, 7.014767, 15.768374], [2.075269, -0.001466, 16.681312], [0.489427, 8.038136, 17.704314], [8.406692, 6.021593, 0.020574], [2.073799, 9.033431, 1.018439], [0.496935, 7.017603, 2.016506], [0.493829, 0.022556, 3.051822], [2.010641, 8.037066, 3.965337], [9.08198, 7.016447, 13.308983], [1.087582, 5.008949, 12.392565], [1.091142, 8.036501, 11.37035], [9.013564, 6.017675, 10.371983], [7.434244, 4.015613, 9.3992], [1.090137, 7.014989, 8.38127], [9.033222, 5.016385, 7.38576], [9.083569, 8.03563, 6.430257], [0.797612, 6.017128, 5.201047]]}}, {"cell": "Σ5(310) tilt boundary with one Sc", "site": "in place of one W, 0.2 Å from site 1, with like sites only 2.57 Å apart, 13 neighbours at 2.59–3.35 Å and the next at 3.85", "energy_from_the_grain_eV": -0.133, "k_mesh": [4, 3, 2], "energy_eV": -1114622.8355708062, "stress_GPa": [[4.9578, 0.1649, 0.1019], [0.1649, 2.8876, 0.3469], [0.1019, 0.3469, -0.258]], "total_site_moment_bohr_magnetons": 0.0, "start_made_by": "relaxation in the learned potential PET-OMat", "start_angstrom": {"symbols": ["W", "W", "W", "W", "W", "W", "W", "W", "W", "W", "W", "W", "W", "W", "W", "W", "W", "W", "W", "W", "W", "W", "W", "W", "W", "W", "W", "W", "W", "W", "W", "W", "W", "W", "W", "W", "W", "W", "W", "W", "W", "W", "W", "W", "W", "W", "W", "W", "W", "W", "W", "W", "W", "W", "W", "W", "W", "W", "W", "W", "W", "W", "W", "W", "W", "W", "W", "W", "W", "W", "W", "W", "W", "W", "W", "W", "W", "W", "W", "W", "W", "W", "W", "W", "W", "W", "W", "W", "W", "W", "W", "Sc", "W", "W", "W", "W", "W", "W", "W", "W", "W", "W", "W", "W", "W", "W", "W", "W"], "cell": [[9.5064, 0.0, 0.0], [0.0, 10.020625, 0.0], [0.0, 0.0, 18.675206]], "positions": [[2.387039, 3.984098, 14.554038], [3.602247, 1.972573, 15.774922], [3.687316, 4.949316, 16.708709], [2.080618, 2.99498, 17.722083], [0.490402, 0.993084, 0.046151], [3.659137, 4.003226, 1.034886], [2.075713, 1.988898, 2.035496], [2.076658, 5.019566, 3.052782], [3.594332, 3.015004, 3.970958], [1.139861, 2.019666, 13.293866], [2.669126, 0.03838, 12.372781], [2.673962, 3.048799, 11.365782], [1.089923, 1.025585, 10.349284], [9.010614, 9.047845, 9.370008], [2.674584, 2.016883, 8.370387], [1.084472, 0.026662, 7.343263], [1.156675, 3.030344, 6.434922], [2.375851, 0.988837, 5.202214], [3.966183, 9.068286, 14.518962], [5.171469, 7.00052, 15.784196], [5.251014, -0.015791, 16.691914], [3.667753, 8.017372, 17.725759], [2.07064, 6.004573, 0.022997], [5.238648, 9.013467, 1.016881], [3.657001, 6.996544, 2.036936], [3.659255, 0.007117, 3.05596], [5.177257, 8.026517, 3.964678], [2.75357, 7.083069, 13.206554], [4.259885, 5.028702, 12.39806], [4.258875, 8.054026, 11.356297], [2.675199, 6.027481, 10.3479], [1.091366, 4.038622, 9.38427], [4.259522, 7.024838, 8.371564], [2.671472, 5.036116, 7.347991], [2.741281, 8.039138, 6.431181], [3.960233, 5.998752, 5.205029], [5.550733, 4.040692, 14.541528], [6.764186, 1.996766, 15.772616], [6.824386, 4.993553, 16.695687], [5.249575, 3.007267, 17.717558], [3.654949, 0.989393, 0.046916], [6.82709, 4.007326, 1.02898], [5.24498, 1.986995, 2.032261], [5.24481, 5.018321, 3.062055], [6.763002, 3.01638, 3.968698], [4.323417, 2.014377, 13.303862], [5.842305, 0.016913, 12.385433], [5.842499, 3.0442, 11.368807], [4.261187, 1.020507, 10.35409], [2.67584, 9.050116, 9.368184], [5.842582, 2.016861, 8.371304], [4.254995, 0.027161, 7.34415], [4.326008, 3.031528, 6.434201], [5.544778, 0.989725, 5.201139], [7.127995, 9.060001, 14.538397], [8.32542, 7.004329, 15.773823], [8.415825, -0.009866, 16.688318], [6.827598, 8.017052, 17.71199], [5.240795, 5.996792, 0.052468], [8.413857, 9.016076, 1.019582], [6.826951, 7.001397, 2.031389], [6.828836, 0.008917, 3.063888], [8.346569, 8.026028, 3.965156], [5.911185, 7.032517, 13.310687], [7.431799, 5.03228, 12.404256], [7.42329, 8.049458, 11.362692], [5.845826, 6.028732, 10.36241], [4.260104, 4.036893, 9.382836], [7.426944, 7.023221, 8.370723], [5.840721, 5.036813, 7.351217], [5.909791, 8.038735, 6.42998], [7.127962, 5.997917, 5.203364], [8.722108, 4.044637, 14.545028], [0.431215, 1.983335, 15.766989], [0.457135, 4.945166, 16.738402], [8.41745, 3.013768, 17.716162], [6.826044, 0.980774, 0.048713], [0.489814, 4.003636, 1.040827], [8.412978, 1.988074, 2.03124], [8.414421, 5.017868, 3.062616], [0.424538, 3.013797, 3.972187], [7.490032, 2.022676, 13.304132], [9.002921, 0.021977, 12.370309], [9.009924, 3.048603, 11.365435], [7.426708, 1.022546, 10.353614], [5.84797, 9.048603, 9.370258], [9.010251, 2.016747, 8.369472], [7.422602, 0.026237, 7.346492], [7.49425, 3.030154, 6.433089], [8.71223, 0.987317, 5.200325], [0.775497, 9.16779, 14.486345], [1.960149, 6.919075, 15.664336], [2.081165, -0.035052, 16.690419], [0.475898, 8.023235, 17.723854], [8.405169, 5.999825, 0.056736], [2.073201, 9.015724, 1.026623], [0.490426, 6.998122, 2.036866], [0.492111, 0.007579, 3.056137], [2.007989, 8.024174, 3.968667], [9.091191, 7.060629, 13.310641], [1.098394, 5.037121, 12.416271], [1.083367, 8.05912, 11.344441], [9.014195, 6.030882, 10.363262], [7.428987, 4.037314, 9.383584], [1.088657, 7.023593, 8.368842], [9.0083, 5.036301, 7.351356], [9.078006, 8.037618, 6.429676], [0.790681, 5.99502, 5.204362]]}, "relaxed_by_dft_angstrom": {"symbols": ["W", "W", "W", "W", "W", "W", "W", "W", "W", "W", "W", "W", "W", "W", "W", "W", "W", "W", "W", "W", "W", "W", "W", "W", "W", "W", "W", "W", "W", "W", "W", "W", "W", "W", "W", "W", "W", "W", "W", "W", "W", "W", "W", "W", "W", "W", "W", "W", "W", "W", "W", "W", "W", "W", "W", "W", "W", "W", "W", "W", "W", "W", "W", "W", "W", "W", "W", "W", "W", "W", "W", "W", "W", "W", "W", "W", "W", "W", "W", "W", "W", "W", "W", "W", "W", "W", "W", "W", "W", "W", "W", "Sc", "W", "W", "W", "W", "W", "W", "W", "W", "W", "W", "W", "W", "W", "W", "W", "W"], "cell": [[9.5064, 0.0, 0.0], [0.0, 10.020625, 0.0], [0.0, 0.0, 18.675206]], "positions": [[2.402922, 3.996881, 14.545716], [3.593821, 1.97383, 15.774876], [3.682412, 4.956382, 16.707948], [2.075716, 2.997767, 17.721542], [0.487163, 0.993974, 0.047373], [3.654988, 4.006476, 1.034794], [2.072426, 1.990227, 2.03589], [2.073793, 5.017918, 3.05673], [3.58999, 3.012577, 3.971573], [1.154495, 2.018988, 13.297675], [2.673962, 0.032749, 12.371861], [2.680444, 3.047302, 11.366838], [1.094861, 1.025319, 10.348787], [9.014495, 9.048051, 9.371347], [2.677063, 2.01649, 8.370134], [1.086866, 0.026829, 7.344281], [1.158251, 3.030279, 6.43618], [2.371827, 0.989031, 5.202413], [3.966172, 9.076384, 14.526608], [5.157717, 6.998329, 15.777025], [5.244912, -0.014009, 16.692223], [3.660278, 8.020575, 17.730991], [2.066564, 6.005542, 0.027609], [5.234698, 9.016091, 1.019801], [3.651833, 6.994895, 2.039605], [3.657222, 0.007191, 3.056239], [5.172835, 8.024648, 3.964967], [2.775474, 7.067767, 13.218327], [4.269202, 5.025496, 12.403385], [4.260223, 8.051509, 11.358647], [2.679197, 6.027936, 10.348866], [1.09556, 4.038531, 9.384128], [4.262472, 7.025189, 8.371898], [2.671936, 5.036792, 7.347463], [2.74636, 8.038315, 6.431252], [3.957397, 5.996675, 5.203822], [5.561191, 4.026857, 14.534353], [6.764758, 1.993822, 15.776349], [6.82225, 4.994659, 16.69066], [5.245023, 3.010097, 17.715471], [3.651729, 0.991434, 0.046378], [6.823545, 4.009911, 1.027991], [5.241854, 1.988926, 2.031636], [5.242468, 5.01718, 3.06157], [6.760978, 3.016721, 3.967138], [4.329995, 2.00755, 13.305194], [5.849195, 0.016453, 12.380832], [5.848286, 3.042806, 11.371111], [4.263138, 1.018617, 10.354039], [2.677033, 9.049602, 9.369487], [5.844835, 2.017548, 8.371689], [4.257188, 0.028146, 7.343608], [4.327727, 3.03302, 6.434429], [5.538604, 0.995962, 5.200563], [7.127744, 9.063203, 14.534329], [8.315609, 7.00143, 15.770551], [8.411064, -0.009049, 16.690569], [6.820972, 8.019634, 17.709776], [5.237807, 6.000686, 0.052184], [8.409137, 9.018976, 1.023182], [6.822379, 7.001723, 2.029962], [6.827249, 0.005514, 3.068065], [8.34698, 8.021733, 3.964568], [5.92454, 7.034231, 13.307832], [7.436036, 5.029099, 12.399091], [7.425648, 8.050243, 11.358993], [5.849235, 6.027974, 10.359353], [4.263384, 4.036854, 9.384132], [7.429782, 7.023653, 8.367984], [5.840043, 5.03773, 7.349435], [5.916191, 8.040386, 6.424796], [7.123812, 5.994671, 5.202466], [8.73481, 4.047286, 14.540228], [0.43074, 1.988961, 15.772199], [0.451359, 4.941902, 16.743653], [8.411922, 3.014221, 17.719252], [6.822639, 0.981703, 0.050616], [0.486759, 4.006003, 1.044187], [8.409807, 1.988107, 2.032355], [8.41188, 5.016635, 3.061347], [0.42197, 3.011166, 3.974709], [7.500138, 2.019509, 13.308789], [9.009985, 0.024995, 12.371523], [9.017834, 3.048501, 11.367598], [7.430523, 1.023855, 10.35183], [5.850816, 9.048398, 9.367953], [9.013504, 2.016697, 8.369544], [7.425013, 0.02756, 7.348139], [7.495186, 3.028213, 6.431973], [8.708026, 0.985993, 5.199087], [0.771691, 9.146843, 14.470288], [1.944085, 6.923392, 15.667623], [2.073687, -0.032823, 16.688872], [0.466913, 8.021787, 17.729244], [8.398344, 6.003145, 0.056728], [2.068477, 9.01866, 1.027728], [0.486239, 6.997914, 2.039977], [0.490264, 0.006634, 3.057021], [2.007377, 8.02362, 3.972303], [9.080438, 7.063496, 13.30232], [1.101474, 5.039786, 12.4119], [1.088624, 8.055981, 11.347999], [9.017967, 6.030431, 10.360906], [7.433824, 4.03828, 9.383668], [1.091225, 7.022651, 8.368686], [9.008731, 5.037836, 7.348932], [9.082723, 8.041158, 6.42742], [0.785966, 5.997025, 5.202842]]}}, {"cell": "Σ5(310) tilt boundary with one Sc", "site": "in place of one W, 0.1 Å from site 3, 13 neighbours at 2.73–3.24 Å and the next at 3.94", "energy_from_the_grain_eV": 0.17, "k_mesh": [4, 3, 2], "energy_eV": -1114622.5348882284, "stress_GPa": [[4.6854, 0.0308, 0.0086], [0.0308, 2.7014, -0.241], [0.0086, -0.241, -0.1064]], "total_site_moment_bohr_magnetons": 0.0, "start_made_by": "relaxation in the learned potential PET-OMat", "start_angstrom": {"symbols": ["W", "W", "W", "W", "W", "W", "W", "W", "W", "W", "W", "W", "W", "W", "W", "W", "W", "W", "W", "W", "W", "W", "W", "W", "W", "W", "W", "W", "W", "W", "W", "W", "W", "W", "W", "W", "W", "W", "W", "W", "W", "W", "W", "W", "W", "W", "W", "W", "W", "W", "W", "W", "W", "W", "W", "W", "W", "W", "W", "W", "W", "Sc", "W", "W", "W", "W", "W", "W", "W", "W", "W", "W", "W", "W", "W", "W", "W", "W", "W", "W", "W", "W", "W", "W", "W", "W", "W", "W", "W", "W", "W", "W", "W", "W", "W", "W", "W", "W", "W", "W", "W", "W", "W", "W", "W", "W", "W", "W"], "cell": [[9.5064, 0.0, 0.0], [0.0, 10.020625, 0.0], [0.0, 0.0, 18.675206]], "positions": [[2.373928, 4.039798, 14.536096], [3.595605, 2.001497, 15.766987], [3.665527, 5.004875, 16.680795], [2.079411, 3.013714, 17.706128], [0.494931, 0.993955, 0.038635], [3.664026, 4.005472, 1.015458], [2.083476, 1.990729, 2.026297], [2.07973, 5.016202, 3.043661], [3.594889, 3.021411, 3.970356], [1.150536, 2.008278, 13.302696], [2.667875, 0.005041, 12.391828], [2.668301, 3.032303, 11.368169], [1.084374, 1.012471, 10.36161], [9.006438, 9.04473, 9.376194], [2.665111, 2.012932, 8.38156], [1.087225, 0.028451, 7.354914], [1.155132, 3.033349, 6.433779], [2.377845, 0.980754, 5.201314], [3.958239, 9.049313, 14.539315], [5.180515, 7.013162, 15.766449], [5.250376, -0.004467, 16.679678], [3.666173, 8.029559, 17.70982], [2.078287, 6.006853, 0.028423], [5.230912, 9.011002, 1.008356], [3.661402, 6.994224, 2.012581], [3.666735, 0.004818, 3.055712], [5.109046, 7.954166, 3.980044], [2.734827, 7.019927, 13.300844], [4.252397, 5.01699, 12.392435], [4.25437, 8.042677, 11.363591], [2.670431, 6.025694, 10.360053], [1.084617, 4.033582, 9.383838], [4.255963, 7.027482, 8.367628], [2.658008, 5.041585, 7.363076], [2.741659, 8.038169, 6.424199], [3.95148, 5.967886, 5.206124], [5.54302, 4.039517, 14.53556], [6.765521, 1.999451, 15.770762], [6.834034, 5.003714, 16.678228], [5.248442, 3.016465, 17.699721], [3.661018, 0.994984, 0.03825], [6.830159, 4.018219, 1.014786], [5.234578, 2.011555, 2.017563], [5.247042, 5.013602, 3.043632], [6.768221, 3.018199, 3.962669], [4.319432, 2.008039, 13.302906], [5.837203, 0.005485, 12.390529], [5.837984, 3.033201, 11.368975], [4.255154, 1.012244, 10.361529], [2.669996, 9.040602, 9.380478], [5.837358, 2.016059, 8.385049], [4.249876, 0.030425, 7.354265], [4.31263, 3.038987, 6.446649], [5.492259, 1.065616, 5.26706], [7.126928, 9.050692, 14.537114], [8.348166, 7.013025, 15.766314], [8.41758, -0.004682, 16.678574], [6.832379, 8.026978, 17.706064], [5.24926, 5.999447, 0.032645], [8.428007, 9.010872, 1.005845], [6.833103, 7.013151, 2.036175], [6.832002, -0.001673, 3.145198], [8.424551, 7.943108, 3.972231], [5.903759, 7.020575, 13.301486], [7.420499, 5.017871, 12.391853], [7.42216, 8.043366, 11.362825], [5.839647, 6.025785, 10.358109], [4.254075, 4.034488, 9.386578], [7.421658, 7.028743, 8.365717], [5.832671, 5.043739, 7.353207], [5.917098, 8.052708, 6.412524], [7.126808, 5.98705, 5.197484], [8.711525, 4.040191, 14.535345], [0.426899, 2.001924, 15.76694], [0.496354, 5.004534, 16.680587], [8.415678, 3.016627, 17.697928], [6.831565, 0.990774, 0.059051], [0.489477, 4.003549, 1.013757], [8.437364, 2.015359, 2.012852], [8.41652, 5.012318, 3.041724], [0.440056, 3.027686, 3.958714], [7.487988, 2.008342, 13.302608], [9.00507, 0.005593, 12.390881], [9.005602, 3.03295, 11.368376], [7.423961, 1.012797, 10.356187], [5.839913, 9.04251, 9.375816], [9.005209, 2.017379, 8.37898], [7.423611, 0.038714, 7.332256], [7.482821, 3.045138, 6.443892], [8.771283, 1.056804, 5.248445], [0.788458, 9.050425, 14.538614], [2.009934, 7.011381, 15.760186], [2.080884, -0.007114, 16.683006], [0.493658, 8.028872, 17.707913], [8.413749, 5.999716, 0.032737], [2.074912, 9.02427, 1.017054], [0.503151, 6.991296, 2.009384], [0.484014, 0.003466, 3.064971], [2.017273, 8.021006, 3.956528], [9.072331, 7.020536, 13.301467], [1.082878, 5.017286, 12.391815], [1.083844, 8.042811, 11.363511], [9.006817, 6.025696, 10.357653], [7.423192, 4.035039, 9.384135], [1.085161, 7.025599, 8.369919], [9.003686, 5.040259, 7.350493], [9.078029, 8.045133, 6.430942], [0.796958, 5.993402, 5.196139]]}, "relaxed_by_dft_angstrom": {"symbols": ["W", "W", "W", "W", "W", "W", "W", "W", "W", "W", "W", "W", "W", "W", "W", "W", "W", "W", "W", "W", "W", "W", "W", "W", "W", "W", "W", "W", "W", "W", "W", "W", "W", "W", "W", "W", "W", "W", "W", "W", "W", "W", "W", "W", "W", "W", "W", "W", "W", "W", "W", "W", "W", "W", "W", "W", "W", "W", "W", "W", "W", "Sc", "W", "W", "W", "W", "W", "W", "W", "W", "W", "W", "W", "W", "W", "W", "W", "W", "W", "W", "W", "W", "W", "W", "W", "W", "W", "W", "W", "W", "W", "W", "W", "W", "W", "W", "W", "W", "W", "W", "W", "W", "W", "W", "W", "W", "W", "W"], "cell": [[9.5064, 0.0, 0.0], [0.0, 10.020625, 0.0], [0.0, 0.0, 18.675206]], "positions": [[2.372927, 4.039485, 14.534849], [3.593814, 2.001641, 15.768444], [3.66404, 5.005348, 16.681843], [2.076115, 3.016008, 17.70537], [0.493838, 0.996663, 0.037451], [3.660388, 4.007518, 1.014445], [2.078312, 1.994101, 2.02904], [2.075716, 5.016656, 3.043836], [3.583313, 3.020469, 3.970927], [1.153972, 2.00867, 13.302493], [2.669877, 0.003644, 12.393018], [2.669874, 3.030942, 11.369132], [1.086929, 1.012493, 10.361167], [9.006959, 9.044484, 9.37627], [2.668797, 2.014908, 8.381264], [1.087525, 0.030912, 7.35582], [1.163804, 3.035776, 6.437478], [2.368743, 0.989348, 5.204775], [3.95638, 9.043224, 14.53861], [5.178869, 7.010604, 15.768743], [5.24863, -0.003063, 16.675472], [3.660761, 8.030422, 17.708864], [2.078127, 6.009765, 0.029922], [5.229823, 9.013861, 1.00374], [3.659471, 6.993578, 2.018542], [3.670356, 0.007606, 3.057825], [5.126539, 7.962336, 3.979593], [2.738123, 7.019318, 13.302508], [4.254911, 5.014861, 12.392437], [4.256802, 8.043226, 11.363947], [2.671058, 6.02391, 10.362528], [1.086587, 4.032703, 9.384418], [4.255884, 7.025566, 8.372696], [2.664922, 5.042354, 7.361786], [2.744807, 8.038065, 6.425553], [3.948536, 5.980863, 5.205106], [5.543003, 4.036357, 14.533664], [6.762699, 1.997001, 15.768859], [6.832662, 5.003432, 16.677614], [5.246049, 3.017866, 17.695408], [3.658811, 0.997398, 0.037877], [6.8287, 4.017197, 1.013253], [5.224676, 2.019269, 2.012779], [5.244186, 5.016618, 3.046479], [6.764258, 3.021922, 3.961329], [4.321922, 2.006714, 13.304047], [5.839318, 0.003649, 12.390514], [5.839487, 3.031193, 11.369371], [4.257994, 1.012112, 10.36033], [2.672789, 9.041147, 9.381426], [5.842315, 2.014098, 8.380504], [4.247178, 0.02881, 7.353119], [4.323323, 3.039383, 6.442707], [5.489423, 1.053875, 5.271598], [7.126942, 9.047548, 14.534573], [8.344921, 7.012361, 15.767165], [8.416423, -0.004283, 16.674341], [6.829441, 8.027407, 17.703534], [5.247673, 6.001642, 0.034868], [8.430842, 9.012233, 1.001898], [6.831243, 7.012901, 2.030426], [6.838172, 0.004728, 3.14054], [8.415516, 7.941927, 3.975635], [5.906172, 7.02098, 13.303498], [7.423006, 5.016768, 12.393109], [7.424326, 8.042329, 11.362372], [5.84084, 6.024813, 10.359271], [4.25667, 4.031559, 9.385866], [7.42684, 7.026389, 8.366345], [5.835717, 5.042912, 7.358773], [5.912545, 8.03825, 6.412084], [7.128451, 5.975563, 5.207481], [8.710802, 4.03957, 14.534519], [0.423466, 2.00094, 15.767772], [0.494496, 5.006253, 16.682015], [8.413022, 3.017777, 17.693469], [6.82999, 0.993348, 0.053619], [0.487975, 4.004328, 1.012253], [8.43265, 2.021702, 2.008631], [8.412856, 5.014839, 3.042098], [0.42584, 3.028426, 3.964581], [7.491367, 2.008038, 13.301636], [9.007361, 0.004377, 12.389859], [9.007486, 3.031583, 11.368833], [7.426175, 1.012482, 10.354568], [5.842353, 9.041886, 9.373623], [9.006929, 2.016219, 8.375665], [7.419343, 0.033242, 7.324684], [7.487988, 3.051982, 6.438135], [8.77079, 1.045153, 5.253756], [0.786421, 9.050152, 14.539305], [2.007642, 7.011768, 15.75895], [2.079823, -0.005457, 16.685401], [0.49139, 8.030183, 17.708531], [8.411252, 5.999541, 0.032506], [2.07718, 9.028587, 1.020615], [0.501708, 6.991951, 2.01476], [0.481727, 0.001806, 3.063743], [2.017383, 8.017224, 3.957204], [9.076246, 7.021547, 13.30354], [1.08418, 5.015957, 12.393214], [1.08516, 8.042787, 11.364199], [9.008542, 6.024514, 10.359293], [7.426389, 4.033852, 9.384255], [1.088884, 7.023152, 8.372873], [9.00717, 5.041111, 7.351465], [9.094732, 8.042385, 6.432099], [0.78712, 5.996921, 5.19377]]}}, {"cell": "clean Σ5(210) tilt boundary", "k_mesh": [4, 5, 2], "energy_eV": -873348.3189772194, "stress_GPa": [[3.3706, -0.0, -0.0], [-0.0, 5.5311, -0.2072], [-0.0, -0.2072, -0.4242]], "total_site_moment_bohr_magnetons": 0.0, "start_made_by": "relaxation in the learned potential PET-OMat", "start_angstrom": {"symbols": ["W", "W", "W", "W", "W", "W", "W", "W", "W", "W", "W", "W", "W", "W", "W", "W", "W", "W", "W", "W", "W", "W", "W", "W", "W", "W", "W", "W", "W", "W", "W", "W", "W", "W", "W", "W", "W", "W", "W", "W", "W", "W", "W", "W", "W", "W", "W", "W", "W", "W", "W", "W", "W", "W", "W", "W", "W", "W", "W", "W", "W", "W", "W", "W", "W", "W", "W", "W", "W", "W", "W", "W", "W", "W", "W", "W", "W", "W", "W", "W", "W", "W", "W", "W"], "cell": [[9.5064, 0.0, 0.0], [0.0, 7.085652, -0.0], [0.0, 3.306638, 20.520443]], "positions": [[3.970209, 3.600212, 15.519647], [0.779628, 8.123897, 16.835357], [2.358479, 5.814654, 17.08991], [0.761426, 3.705088, 18.057112], [2.355851, 8.637612, 18.879548], [0.770476, 6.485884, 19.421484], [2.352271, 4.395196, 20.117152], [0.767871, 5.997324, 0.43363], [2.354876, 3.906635, 1.129298], [0.771451, 1.754907, 1.671234], [2.345826, 6.687431, 2.49367], [0.774079, 4.577866, 3.460872], [2.364028, 2.268622, 3.715425], [8.723409, 6.792307, 5.031135], [2.373225, 8.440734, 14.781387], [0.788469, 6.260238, 14.281491], [2.377151, 4.167662, 13.43645], [0.790632, 9.103131, 12.713477], [2.374877, 6.957608, 12.073892], [0.790309, 4.85036, 11.343354], [2.374733, 2.725587, 10.60598], [0.790333, 7.666932, 9.944802], [2.374709, 5.542159, 9.207428], [0.790477, 3.434911, 8.47689], [2.375032, 1.289388, 7.837305], [0.792751, 6.224857, 7.114332], [2.372869, 4.132281, 6.269291], [0.788825, 1.951785, 5.769395], [7.139009, 3.600212, 15.519647], [3.948428, 8.123897, 16.835357], [5.527279, 5.814654, 17.08991], [3.930226, 3.705088, 18.057112], [5.524651, 8.637612, 18.879548], [3.939276, 6.485884, 19.421484], [5.521071, 4.395196, 20.117152], [3.936671, 5.997324, 0.43363], [5.523676, 3.906635, 1.129298], [3.940251, 1.754907, 1.671234], [5.514626, 6.687431, 2.49367], [3.942879, 4.577866, 3.460872], [5.532828, 2.268622, 3.715425], [2.385809, 6.792307, 5.031135], [5.542025, 8.440734, 14.781387], [3.957269, 6.260238, 14.281491], [5.545951, 4.167662, 13.43645], [3.959432, 9.103131, 12.713477], [5.543677, 6.957608, 12.073892], [3.959109, 4.85036, 11.343354], [5.543533, 2.725587, 10.60598], [3.959133, 7.666932, 9.944802], [5.543509, 5.542159, 9.207428], [3.959277, 3.434911, 8.47689], [5.543832, 1.289388, 7.837305], [3.961551, 6.224857, 7.114332], [5.541669, 4.132281, 6.269291], [3.957625, 1.951785, 5.769395], [0.801409, 3.600212, 15.519647], [7.117228, 8.123897, 16.835357], [8.696079, 5.814654, 17.08991], [7.099026, 3.705088, 18.057112], [8.693451, 8.637612, 18.879548], [7.108076, 6.485884, 19.421484], [8.689871, 4.395196, 20.117152], [7.105471, 5.997324, 0.43363], [8.692476, 3.906635, 1.129298], [7.109051, 1.754907, 1.671234], [8.683426, 6.687431, 2.49367], [7.111679, 4.577866, 3.460872], [8.701628, 2.268622, 3.715425], [5.554609, 6.792307, 5.031135], [8.710825, 8.440734, 14.781387], [7.126069, 6.260238, 14.281491], [8.714751, 4.167662, 13.43645], [7.128232, 9.103131, 12.713477], [8.712477, 6.957608, 12.073892], [7.127909, 4.85036, 11.343354], [8.712333, 2.725587, 10.60598], [7.127933, 7.666932, 9.944802], [8.712309, 5.542159, 9.207428], [7.128077, 3.434911, 8.47689], [8.712632, 1.289388, 7.837305], [7.130351, 6.224857, 7.114332], [8.710469, 4.132281, 6.269291], [7.126425, 1.951785, 5.769395]]}, "relaxed_by_dft_angstrom": {"symbols": ["W", "W", "W", "W", "W", "W", "W", "W", "W", "W", "W", "W", "W", "W", "W", "W", "W", "W", "W", "W", "W", "W", "W", "W", "W", "W", "W", "W", "W", "W", "W", "W", "W", "W", "W", "W", "W", "W", "W", "W", "W", "W", "W", "W", "W", "W", "W", "W", "W", "W", "W", "W", "W", "W", "W", "W", "W", "W", "W", "W", "W", "W", "W", "W", "W", "W", "W", "W", "W", "W", "W", "W", "W", "W", "W", "W", "W", "W", "W", "W", "W", "W", "W", "W"], "cell": [[9.5064, 0.0, 0.0], [0.0, 7.085652, 0.0], [0.0, 3.306638, 20.520443]], "positions": [[3.996915, 3.588903, 15.539296], [0.775267, 8.171619, 16.817255], [2.34788, 5.810677, 17.122332], [0.736823, 3.701571, 18.064305], [2.341086, 8.6205, 18.886133], [0.757346, 6.487982, 19.422564], [2.335511, 4.38627, 20.125752], [0.751111, 6.006249, 0.42503], [2.341746, 3.904537, 1.128218], [0.756686, 1.772019, 1.664649], [2.321223, 6.690948, 2.486477], [0.76348, 4.581842, 3.42845], [2.359667, 2.2209, 3.733527], [8.750115, 6.803617, 5.011486], [2.380183, 8.383916, 14.762069], [0.794782, 6.221426, 14.262288], [2.389247, 4.145923, 13.441897], [0.799712, 9.100869, 12.711982], [2.382005, 6.95183, 12.055969], [0.797826, 4.84338, 11.342468], [2.383155, 2.723658, 10.603787], [0.798755, 7.668861, 9.946995], [2.382226, 5.549139, 9.208314], [0.797605, 3.440689, 8.494813], [2.384112, 1.29165, 7.8388], [0.804847, 6.246596, 7.108885], [2.379182, 4.171093, 6.288494], [0.795783, 2.008603, 5.788713], [7.165715, 3.588903, 15.539296], [3.944067, 8.171619, 16.817255], [5.51668, 5.810677, 17.122332], [3.905623, 3.701571, 18.064305], [5.509886, 8.6205, 18.886133], [3.926146, 6.487982, 19.422564], [5.504311, 4.38627, 20.125752], [3.919911, 6.006249, 0.42503], [5.510546, 3.904537, 1.128218], [3.925486, 1.772019, 1.664649], [5.490023, 6.690948, 2.486477], [3.93228, 4.581842, 3.42845], [5.528467, 2.2209, 3.733527], [2.412515, 6.803617, 5.011486], [5.548983, 8.383916, 14.762069], [3.963582, 6.221426, 14.262288], [5.558047, 4.145923, 13.441897], [3.968512, 9.100869, 12.711982], [5.550805, 6.95183, 12.055969], [3.966626, 4.84338, 11.342468], [5.551955, 2.723658, 10.603787], [3.967555, 7.668861, 9.946995], [5.551026, 5.549139, 9.208314], [3.966405, 3.440689, 8.494813], [5.552912, 1.29165, 7.8388], [3.973647, 6.246596, 7.108885], [5.547982, 4.171093, 6.288494], [3.964583, 2.008603, 5.788713], [0.828115, 3.588903, 15.539296], [7.112867, 8.171619, 16.817255], [8.68548, 5.810677, 17.122332], [7.074423, 3.701571, 18.064305], [8.678686, 8.6205, 18.886133], [7.094946, 6.487982, 19.422564], [8.673111, 4.38627, 20.125752], [7.088711, 6.006249, 0.42503], [8.679346, 3.904537, 1.128218], [7.094286, 1.772019, 1.664649], [8.658823, 6.690948, 2.486477], [7.10108, 4.581842, 3.42845], [8.697267, 2.2209, 3.733527], [5.581315, 6.803617, 5.011486], [8.717783, 8.383916, 14.762069], [7.132382, 6.221426, 14.262288], [8.726847, 4.145923, 13.441897], [7.137312, 9.100869, 12.711982], [8.719605, 6.95183, 12.055969], [7.135426, 4.84338, 11.342468], [8.720755, 2.723658, 10.603787], [7.136355, 7.668861, 9.946995], [8.719826, 5.549139, 9.208314], [7.135205, 3.440689, 8.494813], [8.721712, 1.29165, 7.8388], [7.142447, 6.246596, 7.108885], [8.716782, 4.171093, 6.288494], [7.133383, 2.008603, 5.788713]]}}, {"cell": "Σ5(210) tilt boundary with one Sc", "site": "in place of one W, 0.2 Å from site 7, 14 neighbours at 2.78–3.38 Å and the next at 3.98", "energy_from_the_grain_eV": -0.752, "k_mesh": [4, 5, 2], "energy_eV": -865092.0837021215, "stress_GPa": [[3.1941, -0.2196, 0.0847], [-0.2196, 4.3329, -0.2146], [0.0847, -0.2146, -1.3973]], "total_site_moment_bohr_magnetons": 0.0, "start_made_by": "relaxation in the learned potential PET-OMat", "start_angstrom": {"symbols": ["W", "W", "W", "W", "W", "W", "W", "W", "W", "W", "W", "W", "W", "W", "W", "W", "W", "W", "W", "W", "W", "W", "W", "W", "W", "W", "Sc", "W", "W", "W", "W", "W", "W", "W", "W", "W", "W", "W", "W", "W", "W", "W", "W", "W", "W", "W", "W", "W", "W", "W", "W", "W", "W", "W", "W", "W", "W", "W", "W", "W", "W", "W", "W", "W", "W", "W", "W", "W", "W", "W", "W", "W", "W", "W", "W", "W", "W", "W", "W", "W", "W", "W", "W", "W"], "cell": [[9.5064, 0.0, 0.0], [0.0, 7.085652, 0.0], [0.0, 3.306638, 20.520443]], "positions": [[4.015091, 3.587904, 15.547434], [0.776854, 8.171924, 16.822137], [2.344671, 5.808406, 17.116972], [0.727896, 3.701212, 18.067034], [2.336842, 8.618671, 18.887137], [0.751557, 6.484221, 19.420587], [2.328733, 4.381093, 20.128824], [0.743476, 6.005855, 0.421977], [2.336587, 3.892252, 1.114638], [0.750831, 1.765749, 1.66514], [2.309528, 6.67498, 2.48639], [0.741432, 4.581738, 3.371389], [2.360076, 2.202386, 3.746482], [8.788419, 6.785091, 5.023413], [2.386252, 8.386846, 14.769665], [0.80071, 6.22615, 14.27526], [2.398069, 4.153166, 13.461628], [0.807991, 9.105456, 12.724837], [2.388764, 6.953354, 12.065585], [0.805839, 4.847268, 11.36168], [2.390152, 2.727357, 10.623346], [0.807209, 7.671178, 9.969832], [2.388972, 5.548326, 9.206568], [0.78847, 3.437425, 8.521204], [2.391518, 1.323603, 7.843662], [0.791034, 6.277978, 7.148265], [2.380654, 4.217941, 6.150291], [0.770602, 1.975137, 5.784234], [7.179461, 3.589852, 15.548027], [3.944629, 8.172328, 16.822238], [5.513609, 5.811278, 17.120624], [3.895527, 3.701488, 18.066821], [5.505538, 8.62088, 18.887242], [3.920927, 6.484442, 19.420133], [5.497988, 4.38533, 20.12741], [3.913662, 6.00648, 0.42119], [5.505426, 3.903075, 1.121386], [3.920607, 1.767, 1.664355], [5.484578, 6.69901, 2.48693], [3.94578, 4.587072, 3.368544], [5.529441, 2.241634, 3.733988], [2.429024, 6.861864, 5.025699], [5.555422, 8.386579, 14.771124], [3.970664, 6.226002, 14.275039], [5.566811, 4.149068, 13.45504], [3.97445, 9.105377, 12.724634], [5.557127, 6.954766, 12.071501], [3.972381, 4.847036, 11.360965], [5.557644, 2.723914, 10.616509], [3.973192, 7.671067, 9.969128], [5.56231, 5.549778, 9.234448], [3.988379, 3.437331, 8.520199], [5.56312, 1.279623, 7.854198], [4.003642, 6.275268, 7.14471], [5.554635, 4.153966, 6.333552], [4.000559, 1.976899, 5.78562], [0.839089, 3.587447, 15.547479], [7.114057, 8.173186, 16.82253], [8.682353, 5.810884, 17.119988], [7.065229, 3.701642, 18.066972], [8.674844, 8.620482, 18.887238], [7.089554, 6.486222, 19.42104], [8.666194, 4.385023, 20.12793], [7.082249, 6.006604, 0.424509], [8.673756, 3.902445, 1.121883], [7.088685, 1.773106, 1.666381], [8.641586, 6.697582, 2.487736], [7.09633, 4.5882, 3.420204], [8.694402, 2.238353, 3.734172], [5.578408, 6.78983, 5.023374], [8.723287, 8.386714, 14.771238], [7.138714, 6.223903, 14.275935], [8.735366, 4.149204, 13.455537], [7.144326, 9.101659, 12.726337], [8.726731, 6.954817, 12.071811], [7.14227, 4.844172, 11.358811], [8.729397, 2.72372, 10.61645], [7.14332, 7.667404, 9.962467], [8.721767, 5.549648, 9.235336], [7.141625, 3.4397, 8.513429], [8.726487, 1.279453, 7.853661], [7.151131, 6.243152, 7.119719], [8.720759, 4.154145, 6.332847], [7.138797, 1.99169, 5.792847]]}, "relaxed_by_dft_angstrom": {"symbols": ["W", "W", "W", "W", "W", "W", "W", "W", "W", "W", "W", "W", "W", "W", "W", "W", "W", "W", "W", "W", "W", "W", "W", "W", "W", "W", "Sc", "W", "W", "W", "W", "W", "W", "W", "W", "W", "W", "W", "W", "W", "W", "W", "W", "W", "W", "W", "W", "W", "W", "W", "W", "W", "W", "W", "W", "W", "W", "W", "W", "W", "W", "W", "W", "W", "W", "W", "W", "W", "W", "W", "W", "W", "W", "W", "W", "W", "W", "W", "W", "W", "W", "W", "W", "W"], "cell": [[9.5064, 0.0, 0.0], [0.0, 7.085652, 0.0], [0.0, 3.306638, 20.520443]], "positions": [[4.182636, 3.596449, 15.573948], [0.737313, 8.161957, 16.820767], [2.27593, 5.833539, 17.116386], [0.548895, 3.706008, 18.06869], [2.22641, 8.633131, 18.875293], [0.64346, 6.49236, 19.426352], [2.199781, 4.391656, 20.125929], [0.616166, 6.010015, 0.419771], [2.230478, 3.896612, 1.101219], [0.646283, 1.762195, 1.669833], [2.149724, 6.687285, 2.474647], [0.653244, 4.570677, 3.347878], [2.334937, 2.249724, 3.752503], [8.9799, 6.694432, 5.009183], [2.434211, 8.389653, 14.765941], [0.848336, 6.211264, 14.28225], [2.487594, 4.144743, 13.455602], [0.878955, 9.103297, 12.72882], [2.453816, 6.95007, 12.072151], [0.870614, 4.843804, 11.366909], [2.459805, 2.72697, 10.624383], [0.876871, 7.673441, 9.980653], [2.458937, 5.543271, 9.21485], [0.852859, 3.434366, 8.51892], [2.461942, 1.326614, 7.847674], [0.876395, 6.302714, 7.188354], [2.388049, 4.226, 6.117028], [0.816863, 1.921834, 5.774319], [7.350198, 3.601488, 15.572742], [3.909715, 8.164633, 16.820696], [5.44644, 5.832514, 17.117846], [3.717688, 3.707531, 18.065576], [5.397194, 8.634325, 18.879853], [3.813179, 6.494139, 19.424061], [5.36863, 4.397898, 20.126674], [3.784648, 6.015627, 0.412056], [5.397149, 3.908585, 1.112285], [3.812003, 1.769507, 1.668354], [5.310924, 6.721914, 2.48061], [3.86757, 4.597674, 3.335494], [5.509007, 2.27287, 3.738926], [2.602468, 6.870336, 5.009159], [5.603389, 8.391603, 14.766161], [4.01771, 6.212627, 14.281436], [5.656037, 4.140242, 13.451427], [4.044779, 9.102273, 12.726081], [5.621064, 6.949505, 12.075779], [4.036953, 4.843977, 11.363717], [5.627005, 2.720613, 10.618162], [4.042193, 7.670053, 9.973279], [5.626595, 5.544095, 9.236355], [4.050769, 3.433258, 8.516675], [5.632827, 1.274238, 7.855734], [4.086199, 6.275562, 7.151881], [5.595462, 4.15596, 6.325919], [4.046138, 1.942305, 5.782295], [1.018036, 3.594393, 15.576709], [7.078071, 8.165127, 16.819849], [8.612905, 5.830303, 17.117403], [6.887481, 3.706552, 18.066038], [8.563325, 8.632691, 18.880306], [6.98232, 6.493947, 19.426883], [8.537372, 4.394767, 20.127182], [6.954017, 6.012967, 0.428386], [8.564801, 3.904605, 1.112579], [6.981729, 1.776915, 1.674046], [8.475159, 6.706148, 2.495046], [7.011169, 4.580502, 3.412197], [8.670165, 2.241516, 3.738275], [5.788732, 6.742277, 5.004319], [8.770358, 8.392804, 14.767339], [7.185635, 6.212203, 14.279136], [8.824789, 4.140866, 13.45191], [7.215233, 9.100224, 12.727154], [8.791088, 6.950051, 12.078599], [7.206525, 4.843208, 11.361896], [8.798533, 2.720797, 10.619785], [7.21199, 7.663974, 9.968487], [8.784673, 5.544629, 9.245169], [7.204067, 3.436906, 8.514682], [8.796089, 1.277734, 7.858024], [7.239063, 6.240382, 7.131867], [8.761516, 4.156154, 6.327311], [7.186292, 1.959385, 5.794666]]}}, {"cell": "Σ5(210) tilt boundary with one Sc", "site": "in place of one W, 0.2 Å from site 1, 12 neighbours at 2.58–3.35 Å and the next at 3.80", "energy_from_the_grain_eV": -0.72, "k_mesh": [4, 5, 2], "energy_eV": -865092.0445213658, "stress_GPa": [[3.0046, -0.0179, -0.5373], [-0.0179, 4.2727, -0.729], [-0.5373, -0.729, -1.7139]], "total_site_moment_bohr_magnetons": 0.0, "start_made_by": "relaxation in the learned potential PET-OMat", "start_angstrom": {"symbols": ["W", "W", "W", "W", "W", "W", "W", "W", "W", "W", "W", "W", "W", "W", "W", "W", "W", "W", "W", "W", "W", "W", "W", "W", "W", "W", "W", "W", "Sc", "W", "W", "W", "W", "W", "W", "W", "W", "W", "W", "W", "W", "W", "W", "W", "W", "W", "W", "W", "W", "W", "W", "W", "W", "W", "W", "W", "W", "W", "W", "W", "W", "W", "W", "W", "W", "W", "W", "W", "W", "W", "W", "W", "W", "W", "W", "W", "W", "W", "W", "W", "W", "W", "W", "W"], "cell": [[9.5064, 0.0, 0.0], [0.0, 7.085652, 0.0], [0.0, 3.306638, 20.520443]], "positions": [[3.892904, 3.583246, 15.522162], [0.772397, 8.212803, 16.816074], [2.358791, 5.827081, 17.122938], [0.738078, 3.736465, 18.058916], [2.354617, 8.657582, 18.88409], [0.77351, 6.526056, 19.434679], [2.352606, 4.420428, 20.132451], [0.768131, 6.039991, 0.427619], [2.35625, 3.940337, 1.138202], [0.777986, 1.806762, 1.681481], [2.344732, 6.723534, 2.486539], [0.776399, 4.617717, 3.447746], [2.365046, 2.252081, 3.743221], [8.728043, 6.816632, 5.01694], [2.376403, 8.333245, 14.750188], [0.779837, 6.196555, 14.26639], [2.381547, 4.11447, 13.401919], [0.79509, 9.070313, 12.700788], [2.376568, 6.922872, 12.047857], [0.788294, 4.818624, 11.337182], [2.377864, 2.695537, 10.593842], [0.79465, 7.642365, 9.936353], [2.376955, 5.528292, 9.194208], [0.792338, 3.421145, 8.494153], [2.378525, 1.272662, 7.834553], [0.797597, 6.226345, 7.096449], [2.37575, 4.16052, 6.291964], [0.792521, 1.99788, 5.791695], [7.149384, 3.561203, 15.658575], [3.957695, 8.212803, 16.816074], [5.511087, 5.831175, 17.203466], [3.951386, 3.736465, 18.058916], [5.531241, 8.65119, 18.888625], [3.93899, 6.526056, 19.434679], [5.517229, 4.42053, 20.162115], [3.937081, 6.039991, 0.427619], [5.520645, 3.93924, 1.151183], [3.931248, 1.806762, 1.681481], [5.504509, 6.725021, 2.494898], [3.941183, 4.617717, 3.447746], [5.528915, 2.253843, 3.746988], [2.396184, 6.817451, 5.010163], [5.535342, 8.332311, 14.747619], [3.971664, 6.196555, 14.26639], [5.538737, 4.12483, 13.425615], [3.96196, 9.070313, 12.700788], [5.547093, 6.930634, 12.032456], [3.965616, 4.818624, 11.337182], [5.547457, 2.697835, 10.595234], [3.961078, 7.642365, 9.936353], [5.546504, 5.527082, 9.200027], [3.960798, 3.421145, 8.494153], [5.546705, 1.272982, 7.834588], [3.965497, 6.226345, 7.096449], [5.544031, 4.160898, 6.29383], [3.960285, 1.99788, 5.791695], [0.899464, 3.583246, 15.522162], [7.118246, 8.035599, 16.813806], [8.712895, 5.831175, 17.203466], [7.097932, 3.7441, 18.232502], [8.684393, 8.65119, 18.888625], [7.10945, 6.540924, 19.492524], [8.694383, 4.42053, 20.162115], [7.105806, 6.031912, 0.460575], [8.698256, 3.93924, 1.151183], [7.107817, 1.801835, 1.698085], [8.691356, 6.725021, 2.494898], [7.111991, 4.613619, 3.463897], [8.707577, 2.253843, 3.746988], [5.570725, 6.816632, 5.01694], [8.723864, 8.332311, 14.747619], [7.12895, 6.193347, 14.186519], [8.730757, 4.12483, 13.425615], [7.131725, 9.091324, 12.719974], [8.712443, 6.930634, 12.032456], [7.130155, 4.814404, 11.323491], [8.714671, 2.697835, 10.595234], [7.131064, 7.648946, 9.940612], [8.713806, 5.527082, 9.200027], [7.129768, 3.419323, 8.490215], [8.716745, 1.272982, 7.834588], [7.134747, 6.228142, 7.102219], [8.713869, 4.160898, 6.29383], [7.129603, 1.999732, 5.789028]]}, "relaxed_by_dft_angstrom": {"symbols": ["W", "W", "W", "W", "W", "W", "W", "W", "W", "W", "W", "W", "W", "W", "W", "W", "W", "W", "W", "W", "W", "W", "W", "W", "W", "W", "W", "W", "Sc", "W", "W", "W", "W", "W", "W", "W", "W", "W", "W", "W", "W", "W", "W", "W", "W", "W", "W", "W", "W", "W", "W", "W", "W", "W", "W", "W", "W", "W", "W", "W", "W", "W", "W", "W", "W", "W", "W", "W", "W", "W", "W", "W", "W", "W", "W", "W", "W", "W", "W", "W", "W", "W", "W", "W"], "cell": [[9.5064, 0.0, 0.0], [0.0, 7.085652, 0.0], [0.0, 3.306638, 20.520443]], "positions": [[3.921042, 3.569025, 15.506979], [0.749704, 8.193146, 16.811317], [2.324342, 5.835536, 17.13563], [0.667225, 3.741365, 18.070755], [2.3055, 8.671758, 18.876155], [0.717179, 6.534578, 19.437408], [2.290189, 4.427697, 20.139725], [0.697384, 6.038251, 0.424939], [2.297972, 3.947643, 1.13525], [0.716249, 1.80291, 1.683005], [2.223576, 6.721059, 2.496008], [0.740626, 4.604053, 3.441713], [2.351222, 2.249496, 3.742487], [8.873041, 6.809832, 5.001558], [2.388743, 8.341752, 14.744597], [0.801704, 6.188704, 14.266401], [2.408819, 4.113367, 13.385536], [0.823665, 9.069865, 12.699396], [2.405873, 6.927601, 12.044624], [0.817399, 4.820264, 11.339044], [2.41282, 2.698076, 10.588293], [0.830583, 7.645929, 9.936591], [2.411476, 5.532066, 9.194675], [0.829477, 3.428462, 8.493122], [2.424094, 1.276601, 7.83575], [0.858927, 6.23511, 7.106083], [2.408612, 4.166026, 6.290137], [0.83219, 1.998755, 5.797325], [7.21202, 3.53472, 15.693552], [3.940772, 8.196999, 16.809403], [5.471229, 5.830147, 17.194894], [3.891623, 3.740205, 18.048752], [5.488766, 8.662783, 18.880561], [3.88708, 6.533428, 19.429991], [5.456477, 4.430023, 20.162611], [3.865662, 6.039484, 0.423954], [5.461689, 3.942536, 1.147145], [3.867718, 1.805612, 1.679025], [5.38331, 6.727429, 2.493877], [3.90505, 4.602252, 3.437977], [5.507917, 2.252855, 3.748035], [2.519634, 6.805299, 5.006622], [5.548763, 8.342207, 14.745847], [3.984651, 6.19645, 14.25648], [5.571961, 4.119891, 13.422399], [3.985505, 9.070948, 12.696698], [5.577808, 6.932414, 12.03539], [4.002338, 4.820175, 11.337867], [5.583722, 2.700329, 10.593197], [3.997831, 7.646063, 9.935461], [5.582529, 5.53063, 9.200235], [4.000073, 3.427482, 8.491762], [5.593266, 1.278823, 7.833654], [4.028924, 6.23406, 7.104599], [5.578466, 4.16857, 6.287415], [3.997283, 1.99705, 5.796343], [0.960574, 3.573662, 15.537793], [7.092513, 7.969901, 16.809236], [8.679941, 5.844366, 17.213663], [7.03496, 3.745037, 18.259429], [8.624486, 8.664975, 18.874152], [7.056187, 6.54393, 19.505682], [8.631945, 4.4274, 20.16852], [7.035095, 6.027362, 0.471219], [8.640957, 3.941174, 1.147203], [7.04434, 1.799501, 1.708829], [8.567502, 6.71801, 2.50279], [7.075145, 4.592341, 3.488663], [8.694029, 2.251958, 3.747278], [5.690402, 6.816678, 5.003173], [8.735815, 8.331032, 14.742336], [7.150988, 6.19525, 14.192546], [8.758805, 4.118126, 13.425066], [7.158073, 9.09062, 12.715927], [8.740663, 6.930278, 12.033774], [7.163207, 4.817912, 11.322441], [8.748683, 2.700266, 10.593342], [7.16759, 7.65122, 9.937931], [8.748752, 5.530826, 9.199129], [7.167855, 3.425374, 8.486157], [8.763105, 1.278837, 7.832825], [7.196342, 6.237356, 7.102492], [8.747175, 4.169486, 6.285555], [7.168601, 2.000771, 5.789303]]}}, {"cell": "Σ5(210) tilt boundary with one Sc", "site": "in place of one W, 0.2 Å from site 10, with like sites only 2.83 Å apart, 14 neighbours at 2.77–3.35 Å and the next at 4.32", "energy_from_the_grain_eV": -0.715, "k_mesh": [4, 5, 2], "energy_eV": -865092.0441309267, "stress_GPa": [[2.8059, -0.0262, -0.1966], [-0.0262, 3.8935, 0.7395], [-0.1966, 0.7395, -1.5232]], "total_site_moment_bohr_magnetons": 0.0, "start_made_by": "relaxation in the learned potential PET-OMat", "start_angstrom": {"symbols": ["W", "W", "W", "W", "W", "Sc", "W", "W", "W", "W", "W", "W", "W", "W", "W", "W", "W", "W", "W", "W", "W", "W", "W", "W", "W", "W", "W", "W", "W", "W", "W", "W", "W", "W", "W", "W", "W", "W", "W", "W", "W", "W", "W", "W", "W", "W", "W", "W", "W", "W", "W", "W", "W", "W", "W", "W", "W", "W", "W", "W", "W", "W", "W", "W", "W", "W", "W", "W", "W", "W", "W", "W", "W", "W", "W", "W", "W", "W", "W", "W", "W", "W", "W", "W"], "cell": [[9.5064, 0.0, 0.0], [0.0, 7.085652, 0.0], [0.0, 3.306638, 20.520443]], "positions": [[4.009696, 3.571759, 15.56959], [0.780646, 8.147712, 16.835385], [2.394903, 5.670779, 16.508428], [0.760332, 3.608274, 18.130704], [2.38097, 8.580822, 18.896168], [0.77185, 6.358803, 19.256882], [2.378021, 4.290712, 20.191396], [0.768206, 5.917114, 0.450316], [2.36561, 3.86157, 1.164645], [0.770217, 1.737129, 1.673234], [2.345138, 6.653573, 2.521656], [0.774391, 4.552897, 3.468422], [2.364586, 2.194669, 3.759204], [8.740607, 6.808113, 5.035119], [2.378972, 8.45136, 14.778272], [0.79135, 6.304775, 14.226186], [2.386758, 4.216209, 13.484748], [0.794125, 9.169573, 12.731742], [2.378875, 7.020414, 12.055182], [0.792555, 4.90151, 11.368493], [2.377124, 2.783277, 10.622638], [0.793464, 7.726038, 9.957872], [2.376148, 5.595906, 9.227546], [0.792168, 3.486648, 8.511324], [2.378393, 1.332836, 7.858902], [0.797147, 6.283763, 7.135099], [2.375479, 4.199425, 6.29983], [0.792003, 2.034648, 5.814312], [7.120272, 3.571759, 15.56959], [3.937829, 8.073427, 16.837066], [5.527591, 5.741218, 17.220061], [3.912448, 3.644824, 18.110354], [5.523417, 8.57122, 18.897726], [3.93729, 6.433085, 19.464285], [5.521406, 4.330574, 20.156712], [3.941515, 5.9604, 0.447033], [5.52505, 3.856458, 1.158187], [3.943888, 1.727394, 1.701231], [5.513532, 6.653969, 2.511368], [3.94295, 4.557047, 3.453464], [5.533846, 2.206302, 3.762088], [2.389361, 6.808113, 5.035119], [5.545203, 8.430017, 14.787158], [3.966394, 6.288293, 14.234676], [5.550347, 4.208329, 13.462682], [3.963367, 9.162521, 12.724593], [5.545368, 7.015854, 12.053794], [3.959019, 4.898104, 11.357401], [5.546664, 2.782136, 10.620304], [3.962816, 7.723372, 9.956977], [5.545755, 5.594422, 9.225172], [3.960437, 3.485543, 8.509772], [5.547325, 1.332357, 7.858632], [3.965665, 6.28319, 7.129842], [5.54455, 4.201454, 6.301127], [3.959618, 2.033784, 5.81394], [0.811784, 3.582228, 15.579408], [7.129863, 8.073427, 16.837066], [8.66028, 5.670779, 16.508428], [7.114616, 3.644824, 18.110354], [8.665864, 8.580822, 18.896168], [7.11281, 6.433085, 19.464285], [8.664792, 4.290712, 20.191396], [7.101297, 5.9604, 0.447033], [8.684491, 3.86157, 1.164645], [7.102946, 1.727394, 1.701231], [8.681926, 6.653573, 2.521656], [7.112233, 4.557047, 3.453464], [8.703106, 2.194669, 3.759204], [5.564984, 6.811224, 5.032503], [8.711435, 8.45136, 14.778272], [7.122707, 6.288293, 14.234676], [8.713937, 4.216209, 13.484748], [7.131283, 9.162521, 12.724593], [8.711862, 7.020414, 12.055182], [7.132491, 4.898104, 11.357401], [8.716205, 2.783277, 10.622638], [7.130512, 7.723372, 9.956977], [8.715362, 5.595906, 9.227546], [7.130299, 3.485543, 8.509772], [8.716257, 1.332836, 7.858902], [7.13503, 6.28319, 7.129842], [8.713622, 4.199425, 6.29983], [7.130788, 2.033784, 5.81394]]}, "relaxed_by_dft_angstrom": {"symbols": ["W", "W", "W", "W", "W", "Sc", "W", "W", "W", "W", "W", "W", "W", "W", "W", "W", "W", "W", "W", "W", "W", "W", "W", "W", "W", "W", "W", "W", "W", "W", "W", "W", "W", "W", "W", "W", "W", "W", "W", "W", "W", "W", "W", "W", "W", "W", "W", "W", "W", "W", "W", "W", "W", "W", "W", "W", "W", "W", "W", "W", "W", "W", "W", "W", "W", "W", "W", "W", "W", "W", "W", "W", "W", "W", "W", "W", "W", "W", "W", "W", "W", "W", "W", "W"], "cell": [[9.5064, 0.0, 0.0], [0.0, 7.085652, 0.0], [0.0, 3.306638, 20.520443]], "positions": [[3.981758, 3.563232, 15.552147], [0.778242, 8.112511, 16.863669], [2.416116, 5.64072, 16.42699], [0.75416, 3.586066, 18.114471], [2.374571, 8.580232, 18.892472], [0.767637, 6.342514, 19.262827], [2.373102, 4.281218, 20.186268], [0.757584, 5.912567, 0.451623], [2.350157, 3.853664, 1.170354], [0.760337, 1.728442, 1.669571], [2.326203, 6.639755, 2.532088], [0.767351, 4.544151, 3.463745], [2.361596, 2.185609, 3.764403], [8.786855, 6.806956, 5.036311], [2.378109, 8.491523, 14.786592], [0.792362, 6.340873, 14.237866], [2.379805, 4.224337, 13.459812], [0.795581, 9.170263, 12.732515], [2.382865, 7.029473, 12.059615], [0.79755, 4.915004, 11.362556], [2.382059, 2.789765, 10.621837], [0.799036, 7.734426, 9.959445], [2.383755, 5.604519, 9.225016], [0.798911, 3.496787, 8.513669], [2.386303, 1.34143, 7.862788], [0.809506, 6.29285, 7.14536], [2.381191, 4.2042, 6.303988], [0.79878, 2.047596, 5.816752], [7.132203, 3.561044, 15.549714], [3.948738, 8.059717, 16.862249], [5.526968, 5.721377, 17.238626], [3.929793, 3.629402, 18.116395], [5.518036, 8.558997, 18.909293], [3.932709, 6.418133, 19.473407], [5.512293, 4.324617, 20.164006], [3.928456, 5.947181, 0.457007], [5.515007, 3.843296, 1.168436], [3.931359, 1.710949, 1.70977], [5.490228, 6.641324, 2.508767], [3.931886, 4.539861, 3.452703], [5.529747, 2.201838, 3.764324], [2.393106, 6.807733, 5.038739], [5.545831, 8.46431, 14.799862], [3.962113, 6.325205, 14.239462], [5.549711, 4.229114, 13.473117], [3.964228, 9.166565, 12.725029], [5.549325, 7.024359, 12.063907], [3.966475, 4.910531, 11.356414], [5.550923, 2.792058, 10.625201], [3.969411, 7.731071, 9.956849], [5.551213, 5.603495, 9.218556], [3.968684, 3.494417, 8.506892], [5.555344, 1.340715, 7.859703], [3.979097, 6.291572, 7.127446], [5.55072, 4.210072, 6.300434], [3.965029, 2.04225, 5.813222], [0.802344, 3.569651, 15.54573], [7.115774, 8.047303, 16.862922], [8.65834, 5.638753, 16.429334], [7.085461, 3.62382, 18.118018], [8.66197, 8.578886, 18.892929], [7.104091, 6.414374, 19.471878], [8.651483, 4.281236, 20.185429], [7.092529, 5.944998, 0.458329], [8.679619, 3.852954, 1.169076], [7.095187, 1.710556, 1.709555], [8.652966, 6.638597, 2.531812], [7.10795, 4.540691, 3.455939], [8.70169, 2.186149, 3.762975], [5.597342, 6.823485, 5.02327], [8.71321, 8.49036, 14.786937], [7.130396, 6.323433, 14.239537], [8.71858, 4.224331, 13.45931], [7.133787, 9.165849, 12.724308], [8.716139, 7.029611, 12.058934], [7.134515, 4.910515, 11.356674], [8.720072, 2.790066, 10.621468], [7.134912, 7.731099, 9.956773], [8.719271, 5.604787, 9.224391], [7.135079, 3.494782, 8.507135], [8.724238, 1.341956, 7.862525], [7.147605, 6.291917, 7.129125], [8.720871, 4.204929, 6.303281], [7.139901, 2.044487, 5.812934]]}}], "run_times": ["r²SCAN equation of state in the DFT code (1 atoms): 12 s on 16 vCPUs (Intel Xeon).", "vibrations with the learned potential PET-OMat (128 atoms): 84 s on 16 vCPUs (AMD EPYC).", "search for sites, and vibrations, with the learned potential PET-OMat, 4 runs (84 to 128 atoms): 78 to 252 s each on 16 vCPUs (AMD EPYC, Intel Xeon).", "r²SCAN relaxation, 10 runs (84 to 128 atoms): 60 to 1,313 s each on 16 vCPUs (AMD EPYC, Intel Xeon).", "search for the boundary's structure with the learned potential PET-OMat, 3 runs (84 to 108 atoms): 39 to 58 s each on 16 vCPUs (AMD EPYC, Intel Xeon).", "r²SCAN relaxation, 3 runs (96 atoms): 114 to 389 s each on 60 vCPUs (AMD EPYC)."]}